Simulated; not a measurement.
{"material": "Cd in Ti at 900 K", "family": "solutes at the grain boundaries of liners, plugs and other chip metals", "design": {"metal": "Ti", "solute": "Cd", "kelvin": 900}, "subject": "A solute's segregation to high-angle grain boundaries of a metal", "method": "The DFT code: r²SCAN with PAW at 420 eV and Gaussian smearing of 0.2 eV, extrapolated to none, with spin where the host is Co, and a starting spin on solutes that may keep one. One solute lies in a crystal of 96 to 128 atoms, or at one of three high-angle boundaries in a periodic bicrystal of 80 to 112. The learned potential PET-OMat (or PET-MAD, for Ti, and for O and F in Co, Mo and W) picks up to four sites at each, and DFT relaxes them. The boundaries' widths, the harmonic vibrations and the thermal expansion come from such a potential. White and Coghlan's isotherm combines the sites. Each energy is corrected, from DFT's stress, for the strain that the cell would release if the grain could swell or the boundary widen. The boundary's stiffness is the potential's.", "check_against_measurements": {"summary": "No usable free energy of one solute was found measured in any of these metals, so the checks are on others. On fourteen pairs in Cu, Ni, Al, Pt and Nb, the change between two solutes was 0.28 eV off, against 0.46 for predicting no change, and on ten in Fe it was 0.55 against 0.35, mostly since P and S were 1.1 and 0.7 eV too strong, with nearly every large change in the right direction. The measured values were about 0.6 of ours, so the error grows with the strength. Four pairs in hcp metals were checked, which is too few for a verdict. Ca and Y in Mg (−0.37 and −0.25 eV) were near the −0.32 and −0.27 that we derived from single boundaries' profiles (Mouhib 2024, whose own value from the peak is about −0.16, and Robson 2016). Co and Cr in Zr were too strong by 1.2 and 0.5 eV, against tracer diffusion's −0.07 and 0 (Corvalán Moya 2007), and the cause is unchecked. In an as-grown Ru film, which needn't be at equilibrium, one impurity that segregates in our calculation wasn't enriched at the boundaries (Wang and co-workers). Nothing checks the deepest site or the added volume, and the clean boundaries' energies, which the reports print, failed a check against hot metals, by threefold in W and Mo.", "properties": {"free energy of segregation to the boundaries": {"bar": "unchecked", "least_change_taken_as_resolved": "0.7 eV"}}, "failed": {"a clean boundary's energy": "an error in a change of 0.60 in the logarithm, against a bar of 0.30 and 0.50 for predicting no change"}}, "limits": "Three ordered boundaries stand for a polycrystal's. The sites fill independently, so solutes neither attract nor repel one another, beyond their own images 5 to 10 Å away. Whether the solute would dissolve or precipitate isn't tested. A site is set aside if the boundary rebuilds around it and stays so without the solute. In the small cell one grain can slide about 1 Å towards a solute. Such sites are kept, and their number is rough. A solute with no preference comes out near −0.05 eV, since the sites that are counted can make several monolayers. The boundaries in Ti, hcp Co and Au include twins or other boundaries of low energy, since some that are more general rebuild in the potential. r²SCAN in the DFT code gives hcp Co a fault of −75 mJ/m², against a measured 27 (Korner 1983), and magnetises Pd, which is held nonmagnetic here. The causes are unchecked. A solute with spin starts from one state in each cell, and no lower one is sought. In test cells of non-magnetic metals, of which only Cu's had a grain boundary, other starts lowered none by more than 0.13 eV, except Co in Au (0.7 eV). At the twist boundaries of Ti and hcp Co, the k-mesh lacks some of the cell's symmetry along its long axis, which the DFT code may warn of. The effect wasn't measured.", "values": [{"property": "volume that one dissolved atom adds", "value": 2.415, "unit": "Å³"}, {"property": "free energy of segregation to the boundaries", "value": -0.296, "unit": "eV"}, {"property": "segregation energy at the deepest site that was calculated", "value": -0.273, "unit": "eV"}], "free_energy_of_segregation_eV_by_kelvin": {"400": -0.257, "500": -0.257, "600": -0.262, "700": -0.271, "800": -0.282, "900": -0.296}, "report": "Ti is hcp here, with a = 2.935 Å, c = 4.637 Å and a bulk modulus of 118 GPa.\nIn the grain, Cd (in place of one Ti, 12 neighbours at 2.91–2.95 Å and the next at 4.14) changes the volume by +2.41 Å³, or +14% of one Ti atom's. The learned potential PET-MAD relaxed that cell, and r²SCAN relaxed it further.\nThe energy to move one Cd from the grain to each site, without vibrations, so that a negative one attracts it. The learned potential PET-MAD picked and first relaxed these sites, and r²SCAN in the DFT code relaxed them further wherever its forces asked for that. A site's number names a place in that clean boundary, and is the same for every solute in this metal. Its count can take in other sites that are nearly alike.\n  Σ13(31-40) tilt, clean 0.84 J/m² at 0 K:\n    -0.05 eV, counted as 2.0 sites/nm² (in place of one Ti, 0.1 Å from site 10, 12 neighbours at 2.78–3.19 Å and the next at 4.03)\n    -0.00 eV, counted as 2.0 sites/nm² (in place of one Ti, 0.0 Å from site 17, 12 neighbours at 2.76–3.08 Å and the next at 4.04)\n    +0.08 eV, counted as 4.1 sites/nm² (in place of one Ti, 0.1 Å from site 16, 12 neighbours at 2.76–3.04 Å and the next at 4.03)\n  (10-11) twin, clean 0.12 J/m² at 0 K:\n    -0.11 eV, counted as 12.9 sites/nm² (in place of one Ti, 0.1 Å from site 6, with like sites only 2.94 Å apart, 12 neighbours at 2.82–3.01 Å and the next at 4.08)\n    -0.01 eV, counted as 6.4 sites/nm² (in place of one Ti, 0.0 Å from site 1, with like sites only 2.94 Å apart, 13 neighbours at 2.84–3.12 Å and the next at 4.10)\n    +0.01 eV, counted as 25.8 sites/nm² (in place of one Ti, 0.0 Å from site 8, with like sites only 2.86 Å apart, 12 neighbours at 2.88–2.95 Å and the next at 4.12)\n  Σ7(0001) twist, clean 0.39 J/m² at 0 K:\n    -0.27 eV, counted as 23.0 sites/nm² (in place of one Ti, 0.1 Å from site 3, with like sites only 2.95 Å apart, 12 neighbours at 2.78–3.14 Å and the next at 3.91)\n    -0.06 eV, counted as 19.1 sites/nm² (in place of one Ti, 0.0 Å from site 7, with like sites only 2.86 Å apart, 12 neighbours at 2.92–2.97 Å and the next at 4.11)\n    +0.07 eV, counted as 15.3 sites/nm² (in place of one Ti, 0.0 Å from site 5, 12 neighbours at 2.89–2.97 Å and the next at 4.08)\nTo the three boundaries together, at 900 K and a quarter of a monolayer, the free energy of segregation is -0.30 eV. It would be -0.24 without the vibrations and thermal expansion, which are the learned potential's, on the structures that it relaxed.", "cells": [{"cell": "clean grain", "k_mesh": [5, 5, 4], "energy_eV": -240419.26746947475, "stress_GPa": [[-0.0823, -0.0, 0.0], [-0.0, -0.0823, 0.0], [0.0, 0.0, -0.0944]], "total_site_moment_bohr_magnetons": 0.0, "start_made_by": "the ideal lattice", "start_angstrom": {"symbols": ["Ti", "Ti", "Ti", "Ti", "Ti", "Ti", "Ti", "Ti", "Ti", "Ti", "Ti", "Ti", "Ti", "Ti", "Ti", "Ti", "Ti", "Ti", "Ti", "Ti", "Ti", "Ti", "Ti", "Ti", "Ti", "Ti", "Ti", "Ti", "Ti", "Ti", "Ti", "Ti", "Ti", "Ti", "Ti", "Ti", "Ti", "Ti", "Ti", "Ti", "Ti", "Ti", "Ti", "Ti", "Ti", "Ti", "Ti", "Ti", "Ti", "Ti", "Ti", "Ti", "Ti", "Ti", "Ti", "Ti", "Ti", "Ti", "Ti", "Ti", "Ti", "Ti", "Ti", "Ti", "Ti", "Ti", "Ti", "Ti", "Ti", "Ti", "Ti", "Ti", "Ti", "Ti", "Ti", "Ti", "Ti", "Ti", "Ti", "Ti", "Ti", "Ti", "Ti", "Ti", "Ti", "Ti", "Ti", "Ti", "Ti", "Ti", "Ti", "Ti", "Ti", "Ti", "Ti", "Ti"], "cell": [[11.7404, 0.0, 0.0], [-5.8702, 10.167485, 0.0], [0.0, 0.0, 13.9107]], "positions": [[0.0, 0.0, 0.0], [0.0, 1.694581, 2.31845], [0.0, 0.0, 4.6369], [0.0, 1.694581, 6.95535], [0.0, 0.0, 9.2738], [0.0, 1.694581, 11.59225], [-1.46755, 2.541871, 0.0], [-1.46755, 4.236452, 2.31845], [-1.46755, 2.541871, 4.6369], [-1.46755, 4.236452, 6.95535], [-1.46755, 2.541871, 9.2738], [-1.46755, 4.236452, 11.59225], [-2.9351, 5.083742, 0.0], [-2.9351, 6.778323, 2.31845], [-2.9351, 5.083742, 4.6369], [-2.9351, 6.778323, 6.95535], [-2.9351, 5.083742, 9.2738], [-2.9351, 6.778323, 11.59225], [-4.40265, 7.625613, 0.0], [-4.40265, 9.320194, 2.31845], [-4.40265, 7.625613, 4.6369], [-4.40265, 9.320194, 6.95535], [-4.40265, 7.625613, 9.2738], [-4.40265, 9.320194, 11.59225], [2.9351, 0.0, 0.0], [2.9351, 1.694581, 2.31845], [2.9351, 0.0, 4.6369], [2.9351, 1.694581, 6.95535], [2.9351, 0.0, 9.2738], [2.9351, 1.694581, 11.59225], [1.46755, 2.541871, 0.0], [1.46755, 4.236452, 2.31845], [1.46755, 2.541871, 4.6369], [1.46755, 4.236452, 6.95535], [1.46755, 2.541871, 9.2738], [1.46755, 4.236452, 11.59225], [0.0, 5.083742, 0.0], [0.0, 6.778323, 2.31845], [0.0, 5.083742, 4.6369], [0.0, 6.778323, 6.95535], [0.0, 5.083742, 9.2738], [0.0, 6.778323, 11.59225], [-1.46755, 7.625613, 0.0], [-1.46755, 9.320194, 2.31845], [-1.46755, 7.625613, 4.6369], [-1.46755, 9.320194, 6.95535], [-1.46755, 7.625613, 9.2738], [-1.46755, 9.320194, 11.59225], [5.8702, 0.0, 0.0], [5.8702, 1.694581, 2.31845], [5.8702, 0.0, 4.6369], [5.8702, 1.694581, 6.95535], [5.8702, 0.0, 9.2738], [5.8702, 1.694581, 11.59225], [4.40265, 2.541871, 0.0], [4.40265, 4.236452, 2.31845], [4.40265, 2.541871, 4.6369], [4.40265, 4.236452, 6.95535], [4.40265, 2.541871, 9.2738], [4.40265, 4.236452, 11.59225], [2.9351, 5.083742, 0.0], [2.9351, 6.778323, 2.31845], [2.9351, 5.083742, 4.6369], [2.9351, 6.778323, 6.95535], [2.9351, 5.083742, 9.2738], [2.9351, 6.778323, 11.59225], [1.46755, 7.625613, 0.0], [1.46755, 9.320194, 2.31845], [1.46755, 7.625613, 4.6369], [1.46755, 9.320194, 6.95535], [1.46755, 7.625613, 9.2738], [1.46755, 9.320194, 11.59225], [8.8053, 0.0, 0.0], [8.8053, 1.694581, 2.31845], [8.8053, 0.0, 4.6369], [8.8053, 1.694581, 6.95535], [8.8053, 0.0, 9.2738], [8.8053, 1.694581, 11.59225], [7.33775, 2.541871, 0.0], [7.33775, 4.236452, 2.31845], [7.33775, 2.541871, 4.6369], [7.33775, 4.236452, 6.95535], [7.33775, 2.541871, 9.2738], [7.33775, 4.236452, 11.59225], [5.8702, 5.083742, 0.0], [5.8702, 6.778323, 2.31845], [5.8702, 5.083742, 4.6369], [5.8702, 6.778323, 6.95535], [5.8702, 5.083742, 9.2738], [5.8702, 6.778323, 11.59225], [4.40265, 7.625613, 0.0], [4.40265, 9.320194, 2.31845], [4.40265, 7.625613, 4.6369], [4.40265, 9.320194, 6.95535], [4.40265, 7.625613, 9.2738], [4.40265, 9.320194, 11.59225]]}, "relaxed_by_dft_angstrom": {"symbols": ["Ti", "Ti", "Ti", "Ti", "Ti", "Ti", "Ti", "Ti", "Ti", "Ti", "Ti", "Ti", "Ti", "Ti", "Ti", "Ti", "Ti", "Ti", "Ti", "Ti", "Ti", "Ti", "Ti", "Ti", "Ti", "Ti", "Ti", "Ti", "Ti", "Ti", "Ti", "Ti", "Ti", "Ti", "Ti", "Ti", "Ti", "Ti", "Ti", "Ti", "Ti", "Ti", "Ti", "Ti", "Ti", "Ti", "Ti", "Ti", "Ti", "Ti", "Ti", "Ti", "Ti", "Ti", "Ti", "Ti", "Ti", "Ti", "Ti", "Ti", "Ti", "Ti", "Ti", "Ti", "Ti", "Ti", "Ti", "Ti", "Ti", "Ti", "Ti", "Ti", "Ti", "Ti", "Ti", "Ti", "Ti", "Ti", "Ti", "Ti", "Ti", "Ti", "Ti", "Ti", "Ti", "Ti", "Ti", "Ti", "Ti", "Ti", "Ti", "Ti", "Ti", "Ti", "Ti", "Ti"], "cell": [[11.7404, 0.0, 0.0], [-5.8702, 10.167485, 0.0], [0.0, 0.0, 13.9107]], "positions": [[-0.0, -0.0, -0.0], [0.0, 1.694581, 2.31845], [-0.0, -0.0, 4.6369], [0.0, 1.694581, 6.95535], [-0.0, -0.0, 9.2738], [0.0, 1.694581, 11.59225], [-1.46755, 2.541871, -0.0], [-1.46755, 4.236452, 2.31845], [-1.46755, 2.541871, 4.6369], [-1.46755, 4.236452, 6.95535], [-1.46755, 2.541871, 9.2738], [-1.46755, 4.236452, 11.59225], [-2.9351, 5.083742, -0.0], [-2.9351, 6.778323, 2.31845], [-2.9351, 5.083742, 4.6369], [-2.9351, 6.778323, 6.95535], [-2.9351, 5.083742, 9.2738], [-2.9351, 6.778323, 11.59225], [-4.40265, 7.625613, -0.0], [-4.40265, 9.320194, 2.31845], [-4.40265, 7.625613, 4.6369], [-4.40265, 9.320194, 6.95535], [-4.40265, 7.625613, 9.2738], [-4.40265, 9.320194, 11.59225], [2.9351, -0.0, -0.0], [2.9351, 1.694581, 2.31845], [2.9351, -0.0, 4.6369], [2.9351, 1.694581, 6.95535], [2.9351, -0.0, 9.2738], [2.9351, 1.694581, 11.59225], [1.46755, 2.541871, -0.0], [1.46755, 4.236452, 2.31845], [1.46755, 2.541871, 4.6369], [1.46755, 4.236452, 6.95535], [1.46755, 2.541871, 9.2738], [1.46755, 4.236452, 11.59225], [-0.0, 5.083742, -0.0], [-0.0, 6.778323, 2.31845], [-0.0, 5.083742, 4.6369], [-0.0, 6.778323, 6.95535], [-0.0, 5.083742, 9.2738], [-0.0, 6.778323, 11.59225], [-1.46755, 7.625613, -0.0], [-1.46755, 9.320194, 2.31845], [-1.46755, 7.625613, 4.6369], [-1.46755, 9.320194, 6.95535], [-1.46755, 7.625613, 9.2738], [-1.46755, 9.320194, 11.59225], [5.8702, -0.0, -0.0], [5.8702, 1.694581, 2.31845], [5.8702, -0.0, 4.6369], [5.8702, 1.694581, 6.95535], [5.8702, -0.0, 9.2738], [5.8702, 1.694581, 11.59225], [4.40265, 2.541871, -0.0], [4.40265, 4.236452, 2.31845], [4.40265, 2.541871, 4.6369], [4.40265, 4.236452, 6.95535], [4.40265, 2.541871, 9.2738], [4.40265, 4.236452, 11.59225], [2.9351, 5.083742, -0.0], [2.9351, 6.778323, 2.31845], [2.9351, 5.083742, 4.6369], [2.9351, 6.778323, 6.95535], [2.9351, 5.083742, 9.2738], [2.9351, 6.778323, 11.59225], [1.46755, 7.625613, -0.0], [1.46755, 9.320194, 2.31845], [1.46755, 7.625613, 4.6369], [1.46755, 9.320194, 6.95535], [1.46755, 7.625613, 9.2738], [1.46755, 9.320194, 11.59225], [8.8053, -0.0, -0.0], [8.8053, 1.694581, 2.31845], [8.8053, -0.0, 4.6369], [8.8053, 1.694581, 6.95535], [8.8053, -0.0, 9.2738], [8.8053, 1.694581, 11.59225], [7.33775, 2.541871, -0.0], [7.33775, 4.236452, 2.31845], [7.33775, 2.541871, 4.6369], [7.33775, 4.236452, 6.95535], [7.33775, 2.541871, 9.2738], [7.33775, 4.236452, 11.59225], [5.8702, 5.083742, -0.0], [5.8702, 6.778323, 2.31845], [5.8702, 5.083742, 4.6369], [5.8702, 6.778323, 6.95535], [5.8702, 5.083742, 9.2738], [5.8702, 6.778323, 11.59225], [4.40265, 7.625613, -0.0], [4.40265, 9.320194, 2.31845], [4.40265, 7.625613, 4.6369], [4.40265, 9.320194, 6.95535], [4.40265, 7.625613, 9.2738], [4.40265, 9.320194, 11.59225]]}}, {"cell": "grain with one Cd", "site": "in place of one Ti, 12 neighbours at 2.91–2.95 Å and the next at 4.14", "energy_from_the_grain_eV": 0.0, "k_mesh": [5, 5, 4], "energy_eV": -246182.9211514977, "stress_GPa": [[-0.1746, -0.0, -0.0], [-0.0, -0.1746, -0.0], [-0.0, -0.0, -0.4224]], "total_site_moment_bohr_magnetons": 0.0, "start_made_by": "relaxation in the learned potential PET-MAD", "start_angstrom": {"symbols": ["Cd", "Ti", "Ti", "Ti", "Ti", "Ti", "Ti", "Ti", "Ti", "Ti", "Ti", "Ti", "Ti", "Ti", "Ti", "Ti", "Ti", "Ti", "Ti", "Ti", "Ti", "Ti", "Ti", "Ti", "Ti", "Ti", "Ti", "Ti", "Ti", "Ti", "Ti", "Ti", "Ti", "Ti", "Ti", "Ti", "Ti", "Ti", "Ti", "Ti", "Ti", "Ti", "Ti", "Ti", "Ti", "Ti", "Ti", "Ti", "Ti", "Ti", "Ti", "Ti", "Ti", "Ti", "Ti", "Ti", "Ti", "Ti", "Ti", "Ti", "Ti", "Ti", "Ti", "Ti", "Ti", "Ti", "Ti", "Ti", "Ti", "Ti", "Ti", "Ti", "Ti", "Ti", "Ti", "Ti", "Ti", "Ti", "Ti", "Ti", "Ti", "Ti", "Ti", "Ti", "Ti", "Ti", "Ti", "Ti", "Ti", "Ti", "Ti", "Ti", "Ti", "Ti", "Ti", "Ti"], "cell": [[11.7404, 0.0, 0.0], [-5.8702, 10.167485, 0.0], [0.0, 0.0, 13.9107]], "positions": [[0.000944, 0.003896, 0.004883], [0.000944, 1.709095, 2.355984], [0.000944, 0.003896, 4.611494], [0.000944, 1.693378, 6.960233], [0.000944, 0.003896, 9.308972], [0.000944, 1.709095, 11.564483], [-1.511187, 2.534228, 0.004883], [-1.465895, 4.23226, 2.320935], [-1.464012, 2.547489, 4.64799], [-1.463716, 4.243362, 6.960233], [-1.464012, 2.547489, 9.272476], [-1.465895, 4.23226, 11.599531], [-2.923555, 5.093759, 0.004883], [-2.940805, 6.786879, 2.320935], [-2.936535, 5.086265, 4.639646], [-2.930101, 6.783216, 6.960233], [-2.936535, 5.086265, 9.28082], [-2.940805, 6.786879, 11.599531], [-4.43399, 7.596671, 0.004883], [-4.392511, 9.318782, 2.355984], [-4.398918, 7.630896, 4.64799], [-4.406122, 9.32664, 6.960233], [-4.398918, 7.630896, 9.272476], [-4.392511, 9.318782, 11.564483], [2.948341, 0.048274, 0.004883], [2.952053, 1.70772, 2.346758], [2.936238, 0.000789, 4.64799], [2.93841, 1.699843, 6.960233], [2.936238, 0.000789, 9.272476], [2.952053, 1.70772, 11.573708], [1.513075, 2.534228, 0.004883], [1.467783, 4.23226, 2.320935], [1.4659, 2.547489, 4.64799], [1.465604, 4.243362, 6.960233], [1.4659, 2.547489, 9.272476], [1.467783, 4.23226, 11.599531], [0.000944, 5.058255, 0.004883], [0.000944, 6.782219, 2.306012], [0.000944, 5.090448, 4.636511], [0.000944, 6.782219, 6.960233], [0.000944, 5.090448, 9.283955], [0.000944, 6.782219, 11.614454], [-1.492053, 7.644202, 0.004883], [-1.473966, 9.327519, 2.320935], [-1.464173, 7.628105, 4.636511], [-1.465441, 9.320081, 6.960233], [-1.464173, 7.628105, 9.283955], [-1.473966, 9.327519, 11.599531], [5.871144, -0.008344, 0.004883], [5.871144, 1.698407, 2.318132], [5.871144, 0.006644, 4.639646], [5.871144, 1.695167, 6.960233], [5.871144, 0.006644, 9.28082], [5.871144, 1.698407, 11.602334], [4.393403, 2.539884, 0.004883], [4.403533, 4.240383, 2.318132], [4.409495, 2.549174, 4.647322], [4.400727, 4.242003, 6.960233], [4.409495, 2.549174, 9.273144], [4.403533, 4.240383, 11.602334], [2.925443, 5.093759, 0.004883], [2.942693, 6.786879, 2.320935], [2.938423, 5.086265, 4.639646], [2.931989, 6.783216, 6.960233], [2.938423, 5.086265, 9.28082], [2.942693, 6.786879, 11.599531], [1.493941, 7.644202, 0.004883], [1.475854, 9.327519, 2.320935], [1.466061, 7.628105, 4.636511], [1.467329, 9.320081, 6.960233], [1.466061, 7.628105, 9.283955], [1.475854, 9.327519, 11.599531], [8.793947, 0.048274, 0.004883], [8.790235, 1.70772, 2.346758], [8.80605, 0.000789, 4.64799], [8.803878, 1.699843, 6.960233], [8.80605, 0.000789, 9.272476], [8.790235, 1.70772, 11.573708], [7.348885, 2.539884, 0.004883], [7.338755, 4.240383, 2.318132], [7.332793, 2.549174, 4.647322], [7.341561, 4.242003, 6.960233], [7.332793, 2.549174, 9.273144], [7.338755, 4.240383, 11.602334], [5.871144, 5.099406, 0.004883], [5.871144, 6.763734, 2.346758], [5.871144, 5.080825, 4.647322], [5.871144, 6.779487, 6.960233], [5.871144, 5.080825, 9.273144], [5.871144, 6.763734, 11.573708], [4.435878, 7.596671, 0.004883], [4.394399, 9.318782, 2.355984], [4.400806, 7.630896, 4.64799], [4.40801, 9.32664, 6.960233], [4.400806, 7.630896, 9.272476], [4.394399, 9.318782, 11.564483]]}, "relaxed_by_dft_angstrom": {"symbols": ["Cd", "Ti", "Ti", "Ti", "Ti", "Ti", "Ti", "Ti", "Ti", "Ti", "Ti", "Ti", "Ti", "Ti", "Ti", "Ti", "Ti", "Ti", "Ti", "Ti", "Ti", "Ti", "Ti", "Ti", "Ti", "Ti", "Ti", "Ti", "Ti", "Ti", "Ti", "Ti", "Ti", "Ti", "Ti", "Ti", "Ti", "Ti", "Ti", "Ti", "Ti", "Ti", "Ti", "Ti", "Ti", "Ti", "Ti", "Ti", "Ti", "Ti", "Ti", "Ti", "Ti", "Ti", "Ti", "Ti", "Ti", "Ti", "Ti", "Ti", "Ti", "Ti", "Ti", "Ti", "Ti", "Ti", "Ti", "Ti", "Ti", "Ti", "Ti", "Ti", "Ti", "Ti", "Ti", "Ti", "Ti", "Ti", "Ti", "Ti", "Ti", "Ti", "Ti", "Ti", "Ti", "Ti", "Ti", "Ti", "Ti", "Ti", "Ti", "Ti", "Ti", "Ti", "Ti", "Ti"], "cell": [[11.7404, 0.0, 0.0], [-5.8702, 10.167485, 0.0], [0.0, 0.0, 13.9107]], "positions": [[0.000944, 0.003896, 0.004883], [0.000944, 1.721736, 2.350737], [0.000944, 0.003896, 4.586888], [0.000944, 1.681696, 6.960233], [0.000944, 0.003896, 9.333578], [0.000944, 1.721736, 11.569729], [-1.503702, 2.54213, 0.004883], [-1.471919, 4.238456, 2.32949], [-1.462436, 2.546027, 4.652079], [-1.461363, 4.244335, 6.960233], [-1.462436, 2.546027, 9.268387], [-1.471919, 4.238456, 11.590976], [-2.9323, 5.08871, 0.004883], [-2.938451, 6.778565, 2.32949], [-2.937975, 5.085434, 4.644287], [-2.928082, 6.784767, 6.960233], [-2.937975, 5.085434, 9.27618], [-2.938451, 6.778565, 11.590976], [-4.423404, 7.599203, 0.004883], [-4.381563, 9.312461, 2.350737], [-4.399396, 7.632992, 4.652079], [-4.416239, 9.332481, 6.960233], [-4.399396, 7.632992, 9.268387], [-4.381563, 9.312461, 11.569729], [2.951442, 0.037841, 0.004883], [2.954969, 1.709403, 2.357463], [2.934184, 0.000155, 4.652079], [2.941514, 1.701635, 6.960233], [2.934184, 0.000155, 9.268387], [2.954969, 1.709403, 11.563003], [1.50559, 2.54213, 0.004883], [1.473807, 4.238456, 2.32949], [1.464324, 2.546027, 4.652079], [1.463251, 4.244335, 6.960233], [1.464324, 2.546027, 9.268387], [1.473807, 4.238456, 11.590976], [0.000944, 5.068155, 0.004883], [0.000944, 6.782219, 2.304073], [0.000944, 5.093716, 4.635103], [0.000944, 6.782219, 6.960233], [0.000944, 5.093716, 9.285363], [0.000944, 6.782219, 11.616394], [-1.483479, 7.639252, 0.004883], [-1.465589, 9.329638, 2.32949], [-1.461343, 7.626471, 4.635103], [-1.465775, 9.317557, 6.960233], [-1.461343, 7.626471, 9.285363], [-1.465589, 9.329638, 11.590976], [5.871144, 0.001754, 0.004883], [5.871144, 1.704307, 2.325267], [5.871144, 0.008306, 4.644287], [5.871144, 1.69546, 6.960233], [5.871144, 0.008306, 9.27618], [5.871144, 1.704307, 11.595199], [4.411479, 2.55032, 0.004883], [4.408643, 4.237433, 2.325267], [4.407281, 2.547896, 4.650055], [4.400981, 4.241857, 6.960233], [4.407281, 2.547896, 9.270412], [4.408643, 4.237433, 11.595199], [2.934188, 5.08871, 0.004883], [2.940339, 6.778565, 2.32949], [2.939863, 5.085434, 4.644287], [2.92997, 6.784767, 6.960233], [2.939863, 5.085434, 9.27618], [2.940339, 6.778565, 11.590976], [1.485367, 7.639252, 0.004883], [1.467477, 9.329638, 2.32949], [1.463231, 7.626471, 4.635103], [1.467663, 9.317557, 6.960233], [1.463231, 7.626471, 9.285363], [1.467477, 9.329638, 11.590976], [8.790846, 0.037841, 0.004883], [8.787319, 1.709403, 2.357463], [8.808104, 0.000155, 4.652079], [8.800774, 1.701635, 6.960233], [8.808104, 0.000155, 9.268387], [8.787319, 1.709403, 11.563003], [7.330809, 2.55032, 0.004883], [7.333645, 4.237433, 2.325267], [7.335007, 2.547896, 4.650055], [7.341307, 4.241857, 6.960233], [7.335007, 2.547896, 9.270412], [7.333645, 4.237433, 11.595199], [5.871144, 5.078534, 0.004883], [5.871144, 6.760367, 2.357463], [5.871144, 5.083381, 4.650055], [5.871144, 6.775903, 6.960233], [5.871144, 5.083381, 9.270412], [5.871144, 6.760367, 11.563003], [4.425292, 7.599203, 0.004883], [4.383451, 9.312461, 2.350737], [4.401284, 7.632992, 4.652079], [4.418127, 9.332481, 6.960233], [4.401284, 7.632992, 9.268387], [4.383451, 9.312461, 11.569729]]}}, {"cell": "clean Σ13(31-40) tilt boundary", "k_mesh": [4, 3, 2], "energy_eV": -280478.9120762817, "stress_GPa": [[-3.136, -0.0759, -0.1435], [-0.0759, -0.3206, -0.0244], [-0.1435, -0.0244, -0.8672]], "total_site_moment_bohr_magnetons": 0.0, "start_made_by": "relaxation in the learned potential PET-MAD", "start_angstrom": {"symbols": ["Ti", "Ti", "Ti", "Ti", "Ti", "Ti", "Ti", "Ti", "Ti", "Ti", "Ti", "Ti", "Ti", "Ti", "Ti", "Ti", "Ti", "Ti", "Ti", "Ti", "Ti", "Ti", "Ti", "Ti", "Ti", "Ti", "Ti", "Ti", "Ti", "Ti", "Ti", "Ti", "Ti", "Ti", "Ti", "Ti", "Ti", "Ti", "Ti", "Ti", "Ti", "Ti", "Ti", "Ti", "Ti", "Ti", "Ti", "Ti", "Ti", "Ti", "Ti", "Ti", "Ti", "Ti", "Ti", "Ti", "Ti", "Ti", "Ti", "Ti", "Ti", "Ti", "Ti", "Ti", "Ti", "Ti", "Ti", "Ti", "Ti", "Ti", "Ti", "Ti", "Ti", "Ti", "Ti", "Ti", "Ti", "Ti", "Ti", "Ti", "Ti", "Ti", "Ti", "Ti", "Ti", "Ti", "Ti", "Ti", "Ti", "Ti", "Ti", "Ti", "Ti", "Ti", "Ti", "Ti", "Ti", "Ti", "Ti", "Ti", "Ti", "Ti", "Ti", "Ti", "Ti", "Ti", "Ti", "Ti", "Ti", "Ti", "Ti", "Ti"], "cell": [[9.2738, 0.0, 0.0], [0.0, 10.582654, 0.0], [2.086605, -4.938572, 19.524311]], "positions": [[8.28454, 0.054344, 15.128377], [10.50137, 6.194177, 14.885966], [7.538523, 2.852863, 15.818952], [10.363365, -1.494287, 15.483573], [8.005874, 5.680644, 16.382661], [10.213457, 1.228113, 16.4364], [7.984972, -2.030272, 17.153544], [10.044853, 4.093215, 16.814181], [7.900077, 0.761094, 18.014877], [10.309619, -3.689929, 17.655989], [7.80404, 3.67524, 18.53224], [10.24223, -0.876169, 18.376243], [7.956606, -4.107916, 19.294708], [10.191912, 2.090138, 19.084585], [1.199149, 3.616692, 0.462917], [3.434455, 9.814746, 0.252795], [1.148831, 6.582999, 1.17126], [3.587021, 2.03159, 1.015263], [1.081442, 9.396759, 1.891513], [3.490984, 4.945736, 1.532626], [1.346208, 1.613615, 2.733321], [3.40609, 7.737102, 2.393959], [1.177604, 4.478717, 3.111103], [3.385187, 0.026186, 3.164842], [1.027696, 7.201117, 4.06393], [3.852539, 2.853967, 3.72855], [0.889691, -0.487348, 4.661536], [3.106521, 5.652486, 4.419126], [9.22433, 2.667513, 14.161333], [3.19349, -2.632634, 14.402546], [8.777668, 5.357126, 13.477312], [1.925109, 0.89383, 13.749151], [9.54044, -2.452385, 12.815077], [2.073404, 3.833525, 13.125368], [9.078475, 0.382243, 12.218897], [2.203842, 6.518549, 12.106542], [9.113709, 3.333952, 11.418415], [2.378839, -1.214925, 11.834881], [9.151986, 6.068601, 10.530876], [2.144233, 1.670867, 11.042547], [9.231581, -1.655996, 10.125378], [2.240914, 4.457767, 10.149531], [9.150147, 1.249063, 9.397972], [2.15948, 7.362826, 9.422124], [9.246828, 4.035963, 8.504955], [2.239075, -0.361771, 9.016626], [9.012222, 6.921755, 7.712621], [2.277352, 2.372878, 8.129088], [9.187219, -0.811719, 7.44096], [2.312587, 5.324586, 7.328606], [9.317657, 1.873305, 6.422135], [1.850622, 8.159215, 6.732426], [9.465952, 4.813, 5.798351], [2.613393, 0.349703, 6.07019], [8.197571, 8.339464, 5.144956], [2.166732, 3.039317, 5.38617], [3.64764, 0.054344, 15.128377], [5.86447, 6.194177, 14.885966], [2.901623, 2.852863, 15.818952], [5.726465, -1.494287, 15.483573], [3.368974, 5.680644, 16.382661], [5.576557, 1.228113, 16.4364], [3.348072, -2.030272, 17.153544], [5.407953, 4.093215, 16.814181], [3.263177, 0.761094, 18.014877], [5.672719, -3.689929, 17.655989], [3.16714, 3.67524, 18.53224], [5.60533, -0.876169, 18.376243], [3.319706, -4.107916, 19.294708], [5.555012, 2.090138, 19.084585], [5.836049, 3.616692, 0.462917], [8.071355, 9.814746, 0.252795], [5.785731, 6.582999, 1.17126], [8.223921, 2.03159, 1.015263], [5.718342, 9.396759, 1.891513], [8.127884, 4.945736, 1.532626], [5.983108, 1.613615, 2.733321], [8.04299, 7.737102, 2.393959], [5.814504, 4.478717, 3.111103], [8.022087, 0.026186, 3.164842], [5.664596, 7.201117, 4.06393], [8.489439, 2.853967, 3.72855], [5.526591, -0.487348, 4.661536], [7.743421, 5.652486, 4.419126], [4.58743, 2.667513, 14.161333], [7.83039, -2.632634, 14.402546], [4.140768, 5.357126, 13.477312], [6.562009, 0.89383, 13.749151], [4.90354, -2.452385, 12.815077], [6.710304, 3.833525, 13.125368], [4.441575, 0.382243, 12.218897], [6.840742, 6.518549, 12.106542], [4.476809, 3.333952, 11.418415], [7.015739, -1.214925, 11.834881], [4.515086, 6.068601, 10.530876], [6.781133, 1.670867, 11.042547], [4.594681, -1.655996, 10.125378], [6.877814, 4.457767, 10.149531], [4.513247, 1.249063, 9.397972], [6.79638, 7.362826, 9.422124], [4.609928, 4.035963, 8.504955], [6.875975, -0.361771, 9.016626], [4.375322, 6.921755, 7.712621], [6.914252, 2.372878, 8.129088], [4.550319, -0.811719, 7.44096], [6.949487, 5.324586, 7.328606], [4.680757, 1.873305, 6.422135], [6.487522, 8.159215, 6.732426], [4.829052, 4.813, 5.798351], [7.250293, 0.349703, 6.07019], [3.560671, 8.339464, 5.144956], [6.803632, 3.039317, 5.38617]]}, "relaxed_by_dft_angstrom": {"symbols": ["Ti", "Ti", "Ti", "Ti", "Ti", "Ti", "Ti", "Ti", "Ti", "Ti", "Ti", "Ti", "Ti", "Ti", "Ti", "Ti", "Ti", "Ti", "Ti", "Ti", "Ti", "Ti", "Ti", "Ti", "Ti", "Ti", "Ti", "Ti", "Ti", "Ti", "Ti", "Ti", "Ti", "Ti", "Ti", "Ti", "Ti", "Ti", "Ti", "Ti", "Ti", "Ti", "Ti", "Ti", "Ti", "Ti", "Ti", "Ti", "Ti", "Ti", "Ti", "Ti", "Ti", "Ti", "Ti", "Ti", "Ti", "Ti", "Ti", "Ti", "Ti", "Ti", "Ti", "Ti", "Ti", "Ti", "Ti", "Ti", "Ti", "Ti", "Ti", "Ti", "Ti", "Ti", "Ti", "Ti", "Ti", "Ti", "Ti", "Ti", "Ti", "Ti", "Ti", "Ti", "Ti", "Ti", "Ti", "Ti", "Ti", "Ti", "Ti", "Ti", "Ti", "Ti", "Ti", "Ti", "Ti", "Ti", "Ti", "Ti", "Ti", "Ti", "Ti", "Ti", "Ti", "Ti", "Ti", "Ti", "Ti", "Ti", "Ti", "Ti"], "cell": [[9.2738, 0.0, 0.0], [0.0, 10.582654, 0.0], [2.086605, -4.938572, 19.524311]], "positions": [[8.266245, -0.003844, 15.125327], [10.488684, 6.119645, 14.911225], [7.601742, 2.863128, 15.837667], [10.343627, -1.551484, 15.533203], [7.991599, 5.681297, 16.443662], [10.244124, 1.194685, 16.413109], [7.950306, -2.040427, 17.19225], [10.093816, 4.073308, 16.882448], [7.910004, 0.767075, 17.980974], [10.285554, -3.683872, 17.661337], [7.833141, 3.657098, 18.557568], [10.222191, -0.878294, 18.394464], [7.947344, -4.088056, 19.29952], [10.214422, 2.043683, 19.083473], [1.176639, 3.663147, 0.464029], [3.443718, 9.794886, 0.247982], [1.16887, 6.585124, 1.153038], [3.55792, 2.049732, 0.989935], [1.105507, 9.390702, 1.886165], [3.481057, 4.939755, 1.566528], [1.297245, 1.633522, 2.665054], [3.440755, 7.747257, 2.355253], [1.146937, 4.512145, 3.134393], [3.399462, 0.025533, 3.103841], [1.047434, 7.258314, 4.0143], [3.789319, 2.843702, 3.709835], [0.902377, -0.412815, 4.636277], [3.124816, 5.710673, 4.422176], [9.23041, 2.62554, 14.116963], [3.206888, -2.692462, 14.452464], [8.82481, 5.311663, 13.444288], [1.936064, 0.812288, 13.72427], [9.512648, -2.419723, 12.813399], [2.11737, 3.764682, 13.100728], [9.10428, 0.410212, 12.159538], [2.169004, 6.491472, 12.125931], [9.143169, 3.333716, 11.389454], [2.366476, -1.235673, 11.780823], [9.128286, 6.096689, 10.534258], [2.159727, 1.670412, 11.020416], [9.245279, -1.649528, 10.119512], [2.241889, 4.450624, 10.15898], [9.149172, 1.256206, 9.388523], [2.145783, 7.356358, 9.427991], [9.231334, 4.036418, 8.527087], [2.262776, -0.389859, 9.013244], [9.024585, 6.942502, 7.76668], [2.247892, 2.373114, 8.158049], [9.222057, -0.784643, 7.421572], [2.286781, 5.296618, 7.387965], [9.273691, 1.942148, 6.446775], [1.878413, 8.126553, 6.734103], [9.454997, 4.894541, 5.823233], [2.566251, 0.395167, 6.103214], [8.184173, 8.399292, 5.095038], [2.160651, 3.08129, 5.43054], [3.629345, -0.003844, 15.125327], [5.851784, 6.119645, 14.911225], [2.964842, 2.863128, 15.837667], [5.706727, -1.551484, 15.533203], [3.354699, 5.681297, 16.443662], [5.607224, 1.194685, 16.413109], [3.313406, -2.040427, 17.19225], [5.456916, 4.073308, 16.882448], [3.273104, 0.767075, 17.980974], [5.648654, -3.683872, 17.661337], [3.196241, 3.657098, 18.557568], [5.585291, -0.878294, 18.394464], [3.310444, -4.088056, 19.29952], [5.577522, 2.043683, 19.083473], [5.813539, 3.663147, 0.464029], [8.080618, 9.794886, 0.247982], [5.80577, 6.585124, 1.153038], [8.19482, 2.049732, 0.989935], [5.742407, 9.390702, 1.886165], [8.117957, 4.939755, 1.566528], [5.934145, 1.633522, 2.665054], [8.077655, 7.747257, 2.355253], [5.783837, 4.512145, 3.134393], [8.036362, 0.025533, 3.103841], [5.684334, 7.258314, 4.0143], [8.426219, 2.843702, 3.709835], [5.539277, -0.412815, 4.636277], [7.761716, 5.710673, 4.422176], [4.59351, 2.62554, 14.116963], [7.843788, -2.692462, 14.452464], [4.18791, 5.311663, 13.444288], [6.572964, 0.812288, 13.72427], [4.875748, -2.419723, 12.813399], [6.75427, 3.764682, 13.100728], [4.46738, 0.410212, 12.159538], [6.805904, 6.491472, 12.125931], [4.506269, 3.333716, 11.389454], [7.003376, -1.235673, 11.780823], [4.491386, 6.096689, 10.534258], [6.796627, 1.670412, 11.020416], [4.608379, -1.649528, 10.119512], [6.878789, 4.450624, 10.15898], [4.512272, 1.256206, 9.388523], [6.782683, 7.356358, 9.427991], [4.594434, 4.036418, 8.527087], [6.899676, -0.389859, 9.013244], [4.387685, 6.942502, 7.76668], [6.884792, 2.373114, 8.158049], [4.585157, -0.784643, 7.421572], [6.923681, 5.296618, 7.387965], [4.636791, 1.942148, 6.446775], [6.515313, 8.126553, 6.734103], [4.818097, 4.894541, 5.823233], [7.203151, 0.395167, 6.103214], [3.547273, 8.399292, 5.095038], [6.797551, 3.08129, 5.43054]]}}, {"cell": "Σ13(31-40) tilt boundary with one Cd", "site": "in place of one Ti, 0.1 Å from site 10, 12 neighbours at 2.78–3.19 Å and the next at 4.03", "energy_from_the_grain_eV": -0.05, "k_mesh": [4, 3, 2], "energy_eV": -286242.61704986345, "stress_GPa": [[-3.3944, -0.1, -0.2016], [-0.1, -0.6109, -0.1995], [-0.2016, -0.1995, -0.7888]], "total_site_moment_bohr_magnetons": 0.0, "start_made_by": "relaxation in the learned potential PET-MAD", "start_angstrom": {"symbols": ["Ti", "Ti", "Ti", "Ti", "Ti", "Ti", "Ti", "Ti", "Ti", "Ti", "Ti", "Ti", "Ti", "Ti", "Ti", "Ti", "Ti", "Ti", "Ti", "Ti", "Ti", "Ti", "Cd", "Ti", "Ti", "Ti", "Ti", "Ti", "Ti", "Ti", "Ti", "Ti", "Ti", "Ti", "Ti", "Ti", "Ti", "Ti", "Ti", "Ti", "Ti", "Ti", "Ti", "Ti", "Ti", "Ti", "Ti", "Ti", "Ti", "Ti", "Ti", "Ti", "Ti", "Ti", "Ti", "Ti", "Ti", "Ti", "Ti", "Ti", "Ti", "Ti", "Ti", "Ti", "Ti", "Ti", "Ti", "Ti", "Ti", "Ti", "Ti", "Ti", "Ti", "Ti", "Ti", "Ti", "Ti", "Ti", "Ti", "Ti", "Ti", "Ti", "Ti", "Ti", "Ti", "Ti", "Ti", "Ti", "Ti", "Ti", "Ti", "Ti", "Ti", "Ti", "Ti", "Ti", "Ti", "Ti", "Ti", "Ti", "Ti", "Ti", "Ti", "Ti", "Ti", "Ti", "Ti", "Ti", "Ti", "Ti", "Ti", "Ti"], "cell": [[9.2738, 0.0, 0.0], [0.0, 10.582654, 0.0], [2.086605, -4.938572, 19.524311]], "positions": [[8.276396, -0.007688, 15.129312], [10.488465, 6.110575, 14.910057], [7.600214, 2.852148, 15.83669], [10.343768, -1.556603, 15.543546], [7.989524, 5.672622, 16.444449], [10.253871, 1.181152, 16.429179], [7.946648, -2.050787, 17.207548], [10.092278, 4.061289, 16.887349], [7.908569, 0.755109, 17.983754], [10.290827, -3.688833, 17.651211], [7.828749, 3.625006, 18.565156], [10.221378, -0.898399, 18.418532], [7.94116, -4.111624, 19.263739], [10.213191, 2.010588, 19.099792], [1.182905, 3.602423, 0.453636], [3.435393, 9.779407, 0.23048], [1.159925, 6.632708, 1.174161], [3.569205, 2.011575, 0.972128], [1.106491, 9.386721, 1.894506], [3.487344, 4.941266, 1.597676], [1.263482, 1.659587, 2.632695], [3.473427, 7.781722, 2.367364], [1.132736, 4.521831, 3.169713], [3.376959, 0.058223, 3.101169], [1.090404, 7.275181, 3.990899], [3.773032, 2.845294, 3.703538], [0.899907, -0.393967, 4.626536], [3.231894, 5.813925, 4.455204], [9.231322, 2.621747, 14.122863], [3.211066, -2.699834, 14.463873], [8.825383, 5.310712, 13.444847], [1.935415, 0.804844, 13.735274], [9.514626, -2.416527, 12.817822], [2.117151, 3.759546, 13.107714], [9.106464, 0.414058, 12.165709], [2.177259, 6.493652, 12.129582], [9.14628, 3.339484, 11.392768], [2.369473, -1.234223, 11.783624], [9.13212, 6.107752, 10.540462], [2.163977, 1.67282, 11.031158], [9.249804, -1.638647, 10.124761], [2.247169, 4.458549, 10.1696], [9.156427, 1.264185, 9.399094], [2.151102, 7.371591, 9.427118], [9.238083, 4.050393, 8.538329], [2.269939, -0.382113, 9.015805], [9.034934, 6.950622, 7.768622], [2.254567, 2.382525, 8.165516], [9.229522, -0.773, 7.427463], [2.282337, 5.322262, 7.390369], [9.291481, 1.941595, 6.450738], [1.877748, 8.145965, 6.721231], [9.413444, 4.864212, 5.876113], [2.566894, 0.438534, 6.10154], [8.227788, 8.401245, 5.109508], [2.197465, 3.133625, 5.491442], [3.634802, -0.00494, 15.129718], [5.848224, 6.117103, 14.909184], [2.966765, 2.850396, 15.838323], [5.712005, -1.545461, 15.541601], [3.351187, 5.665279, 16.445987], [5.592058, 1.195282, 16.433371], [3.31395, -2.034126, 17.201696], [5.462487, 4.070796, 16.886158], [3.27063, 0.741305, 18.028299], [5.636457, -3.683935, 17.648778], [3.196513, 3.618099, 18.553353], [5.582734, -0.883515, 18.418524], [3.304922, -4.09975, 19.310831], [5.571747, 2.021264, 19.104299], [5.810443, 3.67176, 0.482906], [8.082259, 9.762916, 0.223358], [5.801687, 6.570098, 1.165976], [8.15692, 1.991895, 0.984673], [5.734159, 9.423715, 1.865417], [8.101064, 4.912806, 1.583176], [5.908004, 1.638641, 2.673609], [8.067188, 7.76492, 2.354167], [5.782493, 4.532164, 3.155964], [8.018895, -0.004214, 3.082819], [5.721505, 7.299051, 4.038133], [8.333392, 2.753226, 3.707997], [5.534894, -0.385727, 4.626419], [7.796244, 5.736851, 4.427391], [4.5942, 2.624484, 14.120215], [7.845418, -2.695919, 14.460992], [4.188555, 5.312118, 13.443293], [6.573006, 0.808978, 13.737081], [4.874926, -2.414196, 12.81601], [6.754537, 3.760578, 13.106059], [4.470924, 0.416474, 12.164477], [6.804935, 6.492024, 12.130187], [4.508541, 3.346225, 11.387705], [7.005852, -1.232776, 11.786991], [4.495567, 6.108608, 10.521751], [6.800748, 1.675449, 11.029653], [4.614461, -1.635315, 10.121554], [6.881061, 4.456631, 10.168136], [4.520216, 1.271716, 9.395207], [6.787538, 7.370409, 9.431473], [4.595434, 4.050572, 8.52505], [6.907854, -0.373299, 9.016931], [4.384809, 6.977978, 7.748522], [6.895344, 2.388531, 8.161742], [4.600384, -0.752866, 7.427783], [6.928685, 5.326454, 7.399363], [4.642185, 1.957357, 6.443061], [6.531752, 8.157808, 6.744303], [4.81908, 4.908466, 5.835915], [7.215116, 0.414662, 6.091106], [3.56023, 8.467595, 5.087844], [6.816143, 3.123814, 5.459748]]}, "relaxed_by_dft_angstrom": {"symbols": ["Ti", "Ti", "Ti", "Ti", "Ti", "Ti", "Ti", "Ti", "Ti", "Ti", "Ti", "Ti", "Ti", "Ti", "Ti", "Ti", "Ti", "Ti", "Ti", "Ti", "Ti", "Ti", "Cd", "Ti", "Ti", "Ti", "Ti", "Ti", "Ti", "Ti", "Ti", "Ti", "Ti", "Ti", "Ti", "Ti", "Ti", "Ti", "Ti", "Ti", "Ti", "Ti", "Ti", "Ti", "Ti", "Ti", "Ti", "Ti", "Ti", "Ti", "Ti", "Ti", "Ti", "Ti", "Ti", "Ti", "Ti", "Ti", "Ti", "Ti", "Ti", "Ti", "Ti", "Ti", "Ti", "Ti", "Ti", "Ti", "Ti", "Ti", "Ti", "Ti", "Ti", "Ti", "Ti", "Ti", "Ti", "Ti", "Ti", "Ti", "Ti", "Ti", "Ti", "Ti", "Ti", "Ti", "Ti", "Ti", "Ti", "Ti", "Ti", "Ti", "Ti", "Ti", "Ti", "Ti", "Ti", "Ti", "Ti", "Ti", "Ti", "Ti", "Ti", "Ti", "Ti", "Ti", "Ti", "Ti", "Ti", "Ti", "Ti", "Ti"], "cell": [[9.2738, 0.0, 0.0], [0.0, 10.582654, 0.0], [2.086605, -4.938572, 19.524311]], "positions": [[8.273805, -0.010062, 15.131015], [10.491696, 6.105875, 14.907071], [7.59835, 2.846502, 15.843336], [10.340726, -1.562749, 15.535152], [7.989315, 5.667158, 16.437186], [10.252016, 1.176288, 16.43545], [7.945689, -2.050571, 17.20473], [10.090152, 4.054282, 16.882155], [7.906126, 0.757287, 17.987936], [10.288755, -3.695851, 17.642222], [7.829394, 3.637838, 18.564977], [10.21838, -0.898568, 18.39732], [7.939376, -4.108807, 19.270618], [10.201784, 2.024259, 19.099953], [1.169968, 3.600114, 0.455784], [3.435692, 9.786128, 0.232], [1.161237, 6.627966, 1.181946], [3.568382, 2.023275, 0.961156], [1.101086, 9.39664, 1.891129], [3.476355, 4.941513, 1.599152], [1.279219, 1.656703, 2.636281], [3.461141, 7.777884, 2.372711], [1.139216, 4.503067, 3.188316], [3.390378, 0.040523, 3.086361], [1.079501, 7.258821, 4.004605], [3.799733, 2.820899, 3.729564], [0.906487, -0.384839, 4.620667], [3.252498, 5.807832, 4.448357], [9.229977, 2.617408, 14.125248], [3.212947, -2.703319, 14.465731], [8.827797, 5.308915, 13.446192], [1.93646, 0.808273, 13.737541], [9.510857, -2.420223, 12.813685], [2.118998, 3.761405, 13.115634], [9.110389, 0.413488, 12.166344], [2.175051, 6.491507, 12.130428], [9.149324, 3.344064, 11.398288], [2.369537, -1.232308, 11.783301], [9.132887, 6.112028, 10.537649], [2.167166, 1.677409, 11.029601], [9.251275, -1.637441, 10.119499], [2.249835, 4.462548, 10.166462], [9.159084, 1.273031, 9.396479], [2.154027, 7.371593, 9.426402], [9.240833, 4.058731, 8.542591], [2.271987, -0.375022, 9.012133], [9.030203, 6.958374, 7.769628], [2.258406, 2.391751, 8.161776], [9.239351, -0.758833, 7.421343], [2.278083, 5.321622, 7.387241], [9.29216, 1.964958, 6.452512], [1.877896, 8.157259, 6.721177], [9.411392, 4.87644, 5.860084], [2.577661, 0.434672, 6.092594], [8.227037, 8.416855, 5.103207], [2.205875, 3.143187, 5.461008], [3.627469, -0.014628, 15.13941], [5.850607, 6.112518, 14.910202], [2.967593, 2.847421, 15.851235], [5.711297, -1.552005, 15.53342], [3.349346, 5.66147, 16.445108], [5.593124, 1.183831, 16.438569], [3.316423, -2.038609, 17.192675], [5.460198, 4.061801, 16.885609], [3.267279, 0.747145, 18.035802], [5.641172, -3.693188, 17.645873], [3.19006, 3.638918, 18.551265], [5.587132, -0.882999, 18.40668], [3.300956, -4.105902, 19.296078], [5.571176, 2.037603, 19.099592], [5.803478, 3.672554, 0.479576], [8.076714, 9.774013, 0.228356], [5.795908, 6.565792, 1.174965], [8.155456, 2.002776, 0.978465], [5.733095, 9.407177, 1.86571], [8.093603, 4.911016, 1.582627], [5.905118, 1.631618, 2.647962], [8.051789, 7.765223, 2.352007], [5.784247, 4.525047, 3.127778], [8.021788, -0.001968, 3.069948], [5.717162, 7.3092, 4.04381], [8.317536, 2.750131, 3.704968], [5.545542, -0.375895, 4.631489], [7.768529, 5.750274, 4.444284], [4.592964, 2.617371, 14.127318], [7.845524, -2.697584, 14.459927], [4.192702, 5.308784, 13.443745], [6.574498, 0.807546, 13.740339], [4.872173, -2.418227, 12.812989], [6.755249, 3.761363, 13.116662], [4.473111, 0.415416, 12.171392], [6.806323, 6.491403, 12.134406], [4.50872, 3.344124, 11.398257], [7.007129, -1.23178, 11.786441], [4.496336, 6.110983, 10.530147], [6.803682, 1.676966, 11.033498], [4.616106, -1.629895, 10.122013], [6.883495, 4.457198, 10.174367], [4.522418, 1.273572, 9.399741], [6.784224, 7.37038, 9.434318], [4.598986, 4.056855, 8.531647], [6.910905, -0.37157, 9.014181], [4.386962, 6.969834, 7.746037], [6.895874, 2.39313, 8.166344], [4.604738, -0.761398, 7.435338], [6.922493, 5.310271, 7.412029], [4.660293, 1.950583, 6.465263], [6.533359, 8.151175, 6.746059], [4.808066, 4.90442, 5.848322], [7.225392, 0.416567, 6.092894], [3.559664, 8.475541, 5.099534], [6.810376, 3.103343, 5.439652]]}}, {"cell": "Σ13(31-40) tilt boundary with one Cd", "site": "in place of one Ti, 0.0 Å from site 17, 12 neighbours at 2.76–3.08 Å and the next at 4.04", "energy_from_the_grain_eV": -0.003, "k_mesh": [4, 3, 2], "energy_eV": -286242.5686809411, "stress_GPa": [[-3.3439, -0.003, -0.2729], [-0.003, -0.439, -0.0272], [-0.2729, -0.0272, -1.0212]], "total_site_moment_bohr_magnetons": 0.0, "start_made_by": "relaxation in the learned potential PET-MAD", "start_angstrom": {"symbols": ["Ti", "Ti", "Ti", "Ti", "Cd", "Ti", "Ti", "Ti", "Ti", "Ti", "Ti", "Ti", "Ti", "Ti", "Ti", "Ti", "Ti", "Ti", "Ti", "Ti", "Ti", "Ti", "Ti", "Ti", "Ti", "Ti", "Ti", "Ti", "Ti", "Ti", "Ti", "Ti", "Ti", "Ti", "Ti", "Ti", "Ti", "Ti", "Ti", "Ti", "Ti", "Ti", "Ti", "Ti", "Ti", "Ti", "Ti", "Ti", "Ti", "Ti", "Ti", "Ti", "Ti", "Ti", "Ti", "Ti", "Ti", "Ti", "Ti", "Ti", "Ti", "Ti", "Ti", "Ti", "Ti", "Ti", "Ti", "Ti", "Ti", "Ti", "Ti", "Ti", "Ti", "Ti", "Ti", "Ti", "Ti", "Ti", "Ti", "Ti", "Ti", "Ti", "Ti", "Ti", "Ti", "Ti", "Ti", "Ti", "Ti", "Ti", "Ti", "Ti", "Ti", "Ti", "Ti", "Ti", "Ti", "Ti", "Ti", "Ti", "Ti", "Ti", "Ti", "Ti", "Ti", "Ti", "Ti", "Ti", "Ti", "Ti", "Ti", "Ti"], "cell": [[9.2738, 0.0, 0.0], [0.0, 10.582654, 0.0], [2.086605, -4.938572, 19.524311]], "positions": [[8.266186, 0.007058, 15.128959], [10.469625, 6.119856, 14.917421], [7.671728, 2.902288, 15.786536], [10.357796, -1.520637, 15.521512], [7.971114, 5.752563, 16.496928], [10.247199, 1.223896, 16.409227], [7.946738, -1.972789, 17.188328], [10.199442, 4.083333, 16.981925], [7.917916, 0.811025, 17.982816], [10.316498, -3.651095, 17.693327], [7.872484, 3.685812, 18.607221], [10.223322, -0.853624, 18.389096], [7.945145, -4.109644, 19.334604], [10.234794, 2.066374, 19.098335], [1.180109, 3.666987, 0.452988], [3.455256, 9.813605, 0.276668], [1.182553, 6.582168, 1.162417], [3.561261, 2.063169, 0.990656], [1.125113, 9.375279, 1.921248], [3.489609, 4.946985, 1.567055], [1.295208, 1.626419, 2.664379], [3.452227, 7.744656, 2.369828], [1.153967, 4.504792, 3.132704], [3.409176, 0.035885, 3.121216], [1.052437, 7.246073, 4.027501], [3.794542, 2.84853, 3.71285], [0.90812, -0.417286, 4.649724], [3.133883, 5.706125, 4.423282], [9.218838, 2.565832, 14.063568], [3.201048, -2.699444, 14.462697], [8.770409, 5.282356, 13.48851], [1.948207, 0.812784, 13.710967], [9.492504, -2.448862, 12.837346], [2.101363, 3.769365, 13.102431], [9.106228, 0.379754, 12.1541], [2.144582, 6.474233, 12.13323], [9.14192, 3.329619, 11.369], [2.35533, -1.24736, 11.782742], [9.115799, 6.077707, 10.542647], [2.150962, 1.661685, 11.020332], [9.239365, -1.673392, 10.128134], [2.23927, 4.448538, 10.151125], [9.148307, 1.240685, 9.381609], [2.139453, 7.343365, 9.433038], [9.227663, 4.02742, 8.527479], [2.259893, -0.402163, 9.020164], [9.022169, 6.9299, 7.772205], [2.244629, 2.366854, 8.158705], [9.224931, -0.799672, 7.427802], [2.285975, 5.288322, 7.381878], [9.273778, 1.930101, 6.446353], [1.878712, 8.119006, 6.741575], [9.454717, 4.881677, 5.826182], [2.564811, 0.388526, 6.117492], [8.186149, 8.394715, 5.100453], [2.161556, 3.071325, 5.427896], [3.63321, 0.020016, 15.128267], [5.778946, 6.209025, 14.892768], [2.998795, 2.878107, 15.833838], [5.700583, -1.495847, 15.525369], [3.339384, 5.686595, 16.466049], [5.630735, 1.256416, 16.411095], [3.312418, -2.020084, 17.195228], [5.499739, 4.107951, 16.904223], [3.284315, 0.787427, 17.976637], [5.595001, -3.641242, 17.688603], [3.24669, 3.657255, 18.57278], [5.590416, -0.839618, 18.389607], [3.309061, -4.079859, 19.318237], [5.600452, 2.073229, 19.096181], [5.817748, 3.662246, 0.443296], [8.121866, 9.795316, 0.283528], [5.817353, 6.586054, 1.161424], [8.187774, 2.062246, 0.993794], [5.756817, 9.392723, 1.89174], [8.123859, 4.941706, 1.569414], [5.932951, 1.634022, 2.668597], [8.083094, 7.741482, 2.374463], [5.788626, 4.507722, 3.132263], [8.044503, 0.032916, 3.123077], [5.688792, 7.251626, 4.029657], [8.43576, 2.845796, 3.715676], [5.544308, -0.419806, 4.643843], [7.767936, 5.706152, 4.426402], [4.605785, 2.643097, 14.121431], [7.820879, -2.679525, 14.483883], [4.15903, 5.319914, 13.451641], [6.583281, 0.827492, 13.713807], [4.859402, -2.409194, 12.813788], [6.739258, 3.756798, 13.033972], [4.465496, 0.416172, 12.153209], [6.803787, 6.501984, 12.145962], [4.489737, 3.326376, 11.383888], [6.994661, -1.235075, 11.784069], [4.484452, 6.0928, 10.543923], [6.796113, 1.66877, 11.01263], [4.603286, -1.654036, 10.120028], [6.869384, 4.444058, 10.152577], [4.508805, 1.250492, 9.385715], [6.77621, 7.348627, 9.431455], [4.58981, 4.030324, 8.526522], [6.899563, -0.399144, 9.017048], [4.384923, 6.932972, 7.770919], [6.88257, 2.367724, 8.153361], [4.588667, -0.793097, 7.426186], [6.9218, 5.289801, 7.386359], [4.636233, 1.933645, 6.444437], [6.516016, 8.120006, 6.741664], [4.820598, 4.885608, 5.824548], [7.201729, 0.38763, 6.114644], [3.543895, 8.39694, 5.097891], [6.799988, 3.07309, 5.427209]]}, "relaxed_by_dft_angstrom": {"symbols": ["Ti", "Ti", "Ti", "Ti", "Cd", "Ti", "Ti", "Ti", "Ti", "Ti", "Ti", "Ti", "Ti", "Ti", "Ti", "Ti", "Ti", "Ti", "Ti", "Ti", "Ti", "Ti", "Ti", "Ti", "Ti", "Ti", "Ti", "Ti", "Ti", "Ti", "Ti", "Ti", "Ti", "Ti", "Ti", "Ti", "Ti", "Ti", "Ti", "Ti", "Ti", "Ti", "Ti", "Ti", "Ti", "Ti", "Ti", "Ti", "Ti", "Ti", "Ti", "Ti", "Ti", "Ti", "Ti", "Ti", "Ti", "Ti", "Ti", "Ti", "Ti", "Ti", "Ti", "Ti", "Ti", "Ti", "Ti", "Ti", "Ti", "Ti", "Ti", "Ti", "Ti", "Ti", "Ti", "Ti", "Ti", "Ti", "Ti", "Ti", "Ti", "Ti", "Ti", "Ti", "Ti", "Ti", "Ti", "Ti", "Ti", "Ti", "Ti", "Ti", "Ti", "Ti", "Ti", "Ti", "Ti", "Ti", "Ti", "Ti", "Ti", "Ti", "Ti", "Ti", "Ti", "Ti", "Ti", "Ti", "Ti", "Ti", "Ti", "Ti"], "cell": [[9.2738, 0.0, 0.0], [0.0, 10.582654, 0.0], [2.086605, -4.938572, 19.524311]], "positions": [[8.251541, 0.002756, 15.139169], [10.511142, 6.116674, 14.910381], [7.672461, 2.839568, 15.805693], [10.360556, -1.527183, 15.513232], [8.001319, 5.691825, 16.407487], [10.25407, 1.210854, 16.408913], [7.943704, -1.990017, 17.172255], [10.19059, 4.075523, 16.978487], [7.920374, 0.796183, 17.97937], [10.32383, -3.672713, 17.680757], [7.865907, 3.691506, 18.6098], [10.239043, -0.869604, 18.375503], [7.97039, -4.114261, 19.345632], [10.241677, 2.050202, 19.094708], [1.190553, 3.662984, 0.456844], [3.447628, 9.802855, 0.290167], [1.189214, 6.587816, 1.165961], [3.573525, 2.063524, 0.994104], [1.12545, 9.381639, 1.935579], [3.499469, 4.942245, 1.561756], [1.302195, 1.626899, 2.655867], [3.455867, 7.740912, 2.373662], [1.157648, 4.510251, 3.132426], [3.410289, 0.037039, 3.127404], [1.053998, 7.247623, 4.041532], [3.792404, 2.848188, 3.710699], [0.906267, -0.404578, 4.654332], [3.129151, 5.705807, 4.428219], [9.223438, 2.579414, 14.093085], [3.181842, -2.667542, 14.433896], [8.799052, 5.29475, 13.45728], [1.945499, 0.819774, 13.707118], [9.495382, -2.44501, 12.826508], [2.099101, 3.768401, 13.096496], [9.092142, 0.386613, 12.156209], [2.156178, 6.481939, 12.134484], [9.133047, 3.322427, 11.38105], [2.339513, -1.237388, 11.75987], [9.109747, 6.083509, 10.542142], [2.139827, 1.664794, 11.014891], [9.220871, -1.664795, 10.119871], [2.232036, 4.445184, 10.152009], [9.135912, 1.243851, 9.386836], [2.132583, 7.349222, 9.434907], [9.219988, 4.031909, 8.531488], [2.248838, -0.396967, 9.010173], [9.021616, 6.933828, 7.771756], [2.239345, 2.373462, 8.157306], [9.212761, -0.790276, 7.422075], [2.282776, 5.292962, 7.388227], [9.271721, 1.938417, 6.450908], [1.886455, 8.12408, 6.751242], [9.452148, 4.884365, 5.828598], [2.564779, 0.393177, 6.114327], [8.182314, 8.397826, 5.096207], [2.158542, 3.074837, 5.428402], [3.613388, 0.027241, 15.151995], [5.754362, 6.260648, 14.905945], [2.974313, 2.881941, 15.839698], [5.697111, -1.492265, 15.510808], [3.359357, 5.686228, 16.480988], [5.616527, 1.250162, 16.41757], [3.325727, -2.049277, 17.183678], [5.483388, 4.089229, 16.87895], [3.287663, 0.779918, 17.990633], [5.654245, -3.667883, 17.676733], [3.248649, 3.650473, 18.584116], [5.593846, -0.848606, 18.387825], [3.328175, -4.07824, 19.306008], [5.606834, 2.055504, 19.099384], [5.83022, 3.660013, 0.440156], [8.139068, 9.783386, 0.298945], [5.825858, 6.583952, 1.164345], [8.209619, 2.058584, 1.001427], [5.758262, 9.388181, 1.9113], [8.135081, 4.935358, 1.55821], [5.941846, 1.642988, 2.674545], [8.091747, 7.735586, 2.377325], [5.796306, 4.508613, 3.127193], [8.045321, 0.035854, 3.130224], [5.689398, 7.252695, 4.033978], [8.438588, 2.845589, 3.713968], [5.540377, -0.409321, 4.648681], [7.76574, 5.706239, 4.425532], [4.602053, 2.639211, 14.13079], [7.80371, -2.668787, 14.45364], [4.173583, 5.321065, 13.452501], [6.575475, 0.835715, 13.709952], [4.849188, -2.404276, 12.803984], [6.744338, 3.784601, 13.077827], [4.446491, 0.410074, 12.156595], [6.810188, 6.515596, 12.137979], [4.485336, 3.326551, 11.40151], [6.984269, -1.229774, 11.784231], [4.473455, 6.091022, 10.541563], [6.781516, 1.673759, 11.018793], [4.59075, -1.653606, 10.115113], [6.860679, 4.447368, 10.16437], [4.49793, 1.254848, 9.389773], [6.770121, 7.348097, 9.435464], [4.586693, 4.033165, 8.529428], [6.886316, -0.39287, 9.016538], [4.385513, 6.936332, 7.773708], [6.876795, 2.370807, 8.15903], [4.58021, -0.784279, 7.420829], [6.917598, 5.294327, 7.388834], [4.635098, 1.94325, 6.445342], [6.521274, 8.125262, 6.749537], [4.817413, 4.889453, 5.824354], [7.200617, 0.392611, 6.112181], [3.544533, 8.397826, 5.096487], [6.798631, 3.07708, 5.429429]]}}, {"cell": "Σ13(31-40) tilt boundary with one Cd", "site": "in place of one Ti, 0.1 Å from site 16, 12 neighbours at 2.76–3.04 Å and the next at 4.03", "energy_from_the_grain_eV": 0.083, "k_mesh": [4, 3, 2], "energy_eV": -286242.4821398285, "stress_GPa": [[-3.2762, -0.1622, -0.243], [-0.1622, -0.4648, -0.0013], [-0.243, -0.0013, -1.0643]], "total_site_moment_bohr_magnetons": 0.0, "start_made_by": "relaxation in the learned potential PET-MAD", "start_angstrom": {"symbols": ["Ti", "Ti", "Ti", "Ti", "Ti", "Ti", "Ti", "Ti", "Ti", "Ti", "Ti", "Ti", "Ti", "Ti", "Ti", "Ti", "Ti", "Ti", "Ti", "Ti", "Ti", "Ti", "Ti", "Ti", "Ti", "Ti", "Ti", "Ti", "Ti", "Ti", "Ti", "Ti", "Ti", "Ti", "Cd", "Ti", "Ti", "Ti", "Ti", "Ti", "Ti", "Ti", "Ti", "Ti", "Ti", "Ti", "Ti", "Ti", "Ti", "Ti", "Ti", "Ti", "Ti", "Ti", "Ti", "Ti", "Ti", "Ti", "Ti", "Ti", "Ti", "Ti", "Ti", "Ti", "Ti", "Ti", "Ti", "Ti", "Ti", "Ti", "Ti", "Ti", "Ti", "Ti", "Ti", "Ti", "Ti", "Ti", "Ti", "Ti", "Ti", "Ti", "Ti", "Ti", "Ti", "Ti", "Ti", "Ti", "Ti", "Ti", "Ti", "Ti", "Ti", "Ti", "Ti", "Ti", "Ti", "Ti", "Ti", "Ti", "Ti", "Ti", "Ti", "Ti", "Ti", "Ti", "Ti", "Ti", "Ti", "Ti", "Ti", "Ti"], "cell": [[9.2738, 0.0, 0.0], [0.0, 10.582654, 0.0], [2.086605, -4.938572, 19.524311]], "positions": [[8.324474, -0.02244, 15.099305], [10.479781, 6.134933, 14.927079], [7.62468, 2.83975, 15.8229], [10.362592, -1.551826, 15.616285], [7.995134, 5.663509, 16.459572], [10.252159, 1.214452, 16.410327], [7.950903, -2.044589, 17.21823], [10.108026, 4.082617, 16.900193], [7.92547, 0.752254, 17.979418], [10.290916, -3.675212, 17.677967], [7.842819, 3.636618, 18.560517], [10.230341, -0.879028, 18.417444], [7.954126, -4.100292, 19.315786], [10.224483, 2.040158, 19.092328], [1.182288, 3.661818, 0.475195], [3.454724, 9.784484, 0.24973], [1.175397, 6.572675, 1.155707], [3.561738, 2.043603, 0.99892], [1.110539, 9.383694, 1.888216], [3.485271, 4.933598, 1.585449], [1.301339, 1.631221, 2.676134], [3.442885, 7.738372, 2.357693], [1.145386, 4.50759, 3.146868], [3.403897, 0.020574, 3.099255], [1.045315, 7.247732, 4.018904], [3.792692, 2.837703, 3.720169], [0.900459, -0.421658, 4.632046], [3.12537, 5.705668, 4.434937], [9.265909, 2.657844, 14.118494], [3.182532, -2.661519, 14.439818], [8.829608, 5.319805, 13.445044], [2.011354, 0.916505, 13.743984], [9.45547, -2.370689, 12.872197], [2.12786, 3.809825, 13.109995], [9.112836, 0.49706, 12.146371], [2.147582, 6.555332, 12.135923], [9.14549, 3.379612, 11.405856], [2.322786, -1.187911, 11.760759], [9.121936, 6.133232, 10.544129], [2.207416, 1.696745, 10.993021], [9.236046, -1.602168, 10.097585], [2.231638, 4.483543, 10.177063], [9.163031, 1.220503, 9.366935], [2.127391, 7.378977, 9.425368], [9.223833, 4.029242, 8.564454], [2.278107, -0.384994, 8.957486], [9.013969, 6.939814, 7.767224], [2.242468, 2.3904, 8.160107], [9.218096, -0.799526, 7.425997], [2.278695, 5.294846, 7.401776], [9.277946, 1.929291, 6.461711], [1.872363, 8.117116, 6.724904], [9.449393, 4.879417, 5.844756], [2.567604, 0.394072, 6.087391], [8.179801, 8.397645, 5.087393], [2.160383, 3.081411, 5.433132], [3.665713, 0.010386, 15.126202], [5.848086, 6.121695, 14.932128], [2.986522, 2.88003, 15.844393], [5.720502, -1.544166, 15.54024], [3.361218, 5.699703, 16.455367], [5.637654, 1.182729, 16.418194], [3.330995, -2.041255, 17.204671], [5.471109, 4.070371, 16.894075], [3.282172, 0.769077, 17.975638], [5.66, -3.687321, 17.675568], [3.205855, 3.656426, 18.568682], [5.58856, -0.876648, 18.413539], [3.318541, -4.091547, 19.309356], [5.586202, 2.033614, 19.086708], [5.817769, 3.657305, 0.476179], [8.087739, 9.789224, 0.252962], [5.811249, 6.572578, 1.156122], [8.199289, 2.045731, 1.005292], [5.748539, 9.377549, 1.891435], [8.121088, 4.936706, 1.584892], [5.938205, 1.63021, 2.677093], [8.082954, 7.737572, 2.359304], [5.785144, 4.505871, 3.1472], [8.039702, 0.021811, 3.104716], [5.683369, 7.248694, 4.013452], [8.428939, 2.838399, 3.722833], [5.535389, -0.418656, 4.634422], [7.761074, 5.706129, 4.439849], [4.60763, 2.624855, 14.125099], [7.852986, -2.734111, 14.491188], [4.187509, 5.335642, 13.449095], [6.589215, 0.811655, 13.729201], [4.848736, -2.408559, 12.82039], [6.745835, 3.780038, 13.118146], [4.480972, 0.412687, 12.156477], [6.804203, 6.508592, 12.141371], [4.504434, 3.34071, 11.398555], [6.918264, -1.241283, 11.712445], [4.482889, 6.109171, 10.547979], [6.767681, 1.68531, 10.993673], [4.576089, -1.645377, 10.116029], [6.874676, 4.467877, 10.17899], [4.519897, 1.256673, 9.381331], [6.776294, 7.378554, 9.429351], [4.587298, 4.032825, 8.554043], [6.873754, -0.399719, 8.96658], [4.377017, 6.938194, 7.77675], [6.890782, 2.380283, 8.162237], [4.581274, -0.801584, 7.397208], [6.916214, 5.288659, 7.405776], [4.636928, 1.93493, 6.461728], [6.506165, 8.111356, 6.719579], [4.813408, 4.884096, 5.840506], [7.202123, 0.394572, 6.094994], [3.542107, 8.393218, 5.087017], [6.795797, 3.07961, 5.43553]]}, "relaxed_by_dft_angstrom": {"symbols": ["Ti", "Ti", "Ti", "Ti", "Ti", "Ti", "Ti", "Ti", "Ti", "Ti", "Ti", "Ti", "Ti", "Ti", "Ti", "Ti", "Ti", "Ti", "Ti", "Ti", "Ti", "Ti", "Ti", "Ti", "Ti", "Ti", "Ti", "Ti", "Ti", "Ti", "Ti", "Ti", "Ti", "Ti", "Cd", "Ti", "Ti", "Ti", "Ti", "Ti", "Ti", "Ti", "Ti", "Ti", "Ti", "Ti", "Ti", "Ti", "Ti", "Ti", "Ti", "Ti", "Ti", "Ti", "Ti", "Ti", "Ti", "Ti", "Ti", "Ti", "Ti", "Ti", "Ti", "Ti", "Ti", "Ti", "Ti", "Ti", "Ti", "Ti", "Ti", "Ti", "Ti", "Ti", "Ti", "Ti", "Ti", "Ti", "Ti", "Ti", "Ti", "Ti", "Ti", "Ti", "Ti", "Ti", "Ti", "Ti", "Ti", "Ti", "Ti", "Ti", "Ti", "Ti", "Ti", "Ti", "Ti", "Ti", "Ti", "Ti", "Ti", "Ti", "Ti", "Ti", "Ti", "Ti", "Ti", "Ti", "Ti", "Ti", "Ti", "Ti"], "cell": [[9.2738, 0.0, 0.0], [0.0, 10.582654, 0.0], [2.086605, -4.938572, 19.524311]], "positions": [[8.336968, -0.010451, 15.082241], [10.485415, 6.142244, 14.931356], [7.611639, 2.83991, 15.824783], [10.3522, -1.530932, 15.572975], [8.000216, 5.665837, 16.448266], [10.245348, 1.224785, 16.413445], [7.957382, -2.051655, 17.208084], [10.109439, 4.08067, 16.88759], [7.932074, 0.745483, 17.974455], [10.297114, -3.681389, 17.671627], [7.85576, 3.640833, 18.556043], [10.23957, -0.883598, 18.399727], [7.957351, -4.10158, 19.305448], [10.227714, 2.035763, 19.091424], [1.184538, 3.652495, 0.47536], [3.456377, 9.781754, 0.258286], [1.181395, 6.577155, 1.158661], [3.568271, 2.044049, 1.001488], [1.111275, 9.383721, 1.894495], [3.492162, 4.930891, 1.576569], [1.301362, 1.629797, 2.673625], [3.447223, 7.737048, 2.360159], [1.151475, 4.510155, 3.140563], [3.403171, 0.016453, 3.102921], [1.044427, 7.251833, 4.027358], [3.793832, 2.836265, 3.721498], [0.89839, -0.414011, 4.641481], [3.125431, 5.708351, 4.427909], [9.280528, 2.677816, 14.141822], [3.194299, -2.683704, 14.453477], [8.834943, 5.327068, 13.437996], [2.047785, 0.987921, 13.731536], [9.450701, -2.426461, 12.849327], [2.132824, 3.834783, 13.121245], [9.080178, 0.443708, 12.222491], [2.16116, 6.557751, 12.125168], [9.167749, 3.372515, 11.409174], [2.330619, -1.194258, 11.792025], [9.124642, 6.120314, 10.551876], [2.16379, 1.68624, 10.995707], [9.227889, -1.612237, 10.088279], [2.24072, 4.48554, 10.166189], [9.149381, 1.226604, 9.357055], [2.121453, 7.369284, 9.418646], [9.221318, 4.040942, 8.560278], [2.271976, -0.377801, 8.975098], [9.015616, 6.936905, 7.757813], [2.238802, 2.398205, 8.159379], [9.209447, -0.788012, 7.427116], [2.279175, 5.29527, 7.397708], [9.27456, 1.945574, 6.448367], [1.875515, 8.121593, 6.733475], [9.44746, 4.87952, 5.836816], [2.563587, 0.399517, 6.092707], [8.178194, 8.400465, 5.094856], [2.162161, 3.083576, 5.429828], [3.640758, 0.00228, 15.139212], [5.849013, 6.121646, 14.930683], [2.991499, 2.880703, 15.852217], [5.724599, -1.553973, 15.557357], [3.373282, 5.681401, 16.454305], [5.615063, 1.1793, 16.426501], [3.33204, -2.04633, 17.194645], [5.483489, 4.071085, 16.908371], [3.289558, 0.758898, 17.994246], [5.663205, -3.692158, 17.677703], [3.211708, 3.650196, 18.56638], [5.59297, -0.88819, 18.419271], [3.32343, -4.092639, 19.308091], [5.59497, 2.035948, 19.089313], [5.827068, 3.655786, 0.468447], [8.092157, 9.787855, 0.253568], [5.816793, 6.574151, 1.155261], [8.201215, 2.04064, 0.999044], [5.753537, 9.377452, 1.890083], [8.129181, 4.935462, 1.573641], [5.936816, 1.627176, 2.669391], [8.086713, 7.735151, 2.360586], [5.790414, 4.506074, 3.138602], [8.03865, 0.020576, 3.111021], [5.685111, 7.253075, 4.016549], [8.424712, 2.839541, 3.712686], [5.529493, -0.40932, 4.638839], [7.757646, 5.706372, 4.435428], [4.620657, 2.650434, 14.140624], [7.844175, -2.717207, 14.465795], [4.205399, 5.34391, 13.431521], [6.511923, 0.778157, 13.762463], [4.863775, -2.395399, 12.834015], [6.746734, 3.782608, 13.107327], [4.467315, 0.418273, 12.123717], [6.794842, 6.507552, 12.138353], [4.500659, 3.325301, 11.405989], [6.922875, -1.239429, 11.715248], [4.483978, 6.108273, 10.540983], [6.771156, 1.685449, 11.012191], [4.563465, -1.661725, 10.11205], [6.870534, 4.455192, 10.187636], [4.513772, 1.27343, 9.379508], [6.772257, 7.358348, 9.430884], [4.591493, 4.037109, 8.544002], [6.850194, -0.401215, 8.974038], [4.380268, 6.939878, 7.778422], [6.88979, 2.381108, 8.156813], [4.566217, -0.793302, 7.397313], [6.916704, 5.290299, 7.402508], [4.635984, 1.939935, 6.468584], [6.509149, 8.12171, 6.727257], [4.811816, 4.891254, 5.834491], [7.200753, 0.400946, 6.097879], [3.542603, 8.393714, 5.091057], [6.790933, 3.081228, 5.431834]]}}, {"cell": "clean (10-11) twin boundary", "k_mesh": [4, 6, 1], "energy_eV": -210366.14538684112, "stress_GPa": [[1.9174, 0.0083, -0.1148], [0.0083, -0.379, 0.297], [-0.1148, 0.297, -0.4918]], "total_site_moment_bohr_magnetons": 0.0, "start_made_by": "relaxation in the learned potential PET-MAD", "start_angstrom": {"symbols": ["Ti", "Ti", "Ti", "Ti", "Ti", "Ti", "Ti", "Ti", "Ti", "Ti", "Ti", "Ti", "Ti", "Ti", "Ti", "Ti", "Ti", "Ti", "Ti", "Ti", "Ti", "Ti", "Ti", "Ti", "Ti", "Ti", "Ti", "Ti", "Ti", "Ti", "Ti", "Ti", "Ti", "Ti", "Ti", "Ti", "Ti", "Ti", "Ti", "Ti", "Ti", "Ti", "Ti", "Ti", "Ti", "Ti", "Ti", "Ti", "Ti", "Ti", "Ti", "Ti", "Ti", "Ti", "Ti", "Ti", "Ti", "Ti", "Ti", "Ti", "Ti", "Ti", "Ti", "Ti", "Ti", "Ti", "Ti", "Ti", "Ti", "Ti", "Ti", "Ti", "Ti", "Ti", "Ti", "Ti", "Ti", "Ti", "Ti", "Ti", "Ti", "Ti", "Ti", "Ti"], "cell": [[8.8053, -0.0, 0.0], [-1.46755, 5.287906, 0.0], [-0.073378, 0.969449, 31.313173]], "positions": [[3.486124, 5.436102, 23.640529], [3.490704, 1.723911, 25.576501], [2.013436, 4.234139, 25.853377], [0.542851, 2.951038, 27.968863], [3.483304, 5.728514, 27.950425], [2.016021, 4.259084, 30.094539], [0.551189, 1.717879, 30.318815], [3.560421, 4.540173, 1.024664], [2.095589, 1.998968, 1.24894], [0.628306, 0.529538, 3.393053], [3.568759, 3.307015, 3.374616], [2.098174, 2.023913, 5.490102], [3.556006, 4.534141, 5.766978], [0.625486, 0.82195, 7.702949], [2.029194, 2.969499, 23.308551], [0.556047, 1.35005, 21.420337], [3.504996, 4.187497, 21.060325], [2.030999, 2.549173, 19.199311], [2.048123, 5.394744, 18.825165], [3.50841, 3.748591, 16.974285], [2.059592, 1.309107, 16.595718], [2.052018, 4.948945, 14.74776], [0.6032, 2.509461, 14.369194], [2.063487, 0.863308, 12.518314], [2.080611, 3.708879, 12.144168], [0.606614, 2.070555, 10.283154], [3.555563, 4.908002, 9.923141], [2.082416, 3.288553, 8.034928], [6.421224, 5.436102, 23.640529], [6.425804, 1.723911, 25.576501], [4.948536, 4.234139, 25.853377], [3.477951, 2.951038, 27.968863], [6.418404, 5.728514, 27.950425], [4.951121, 4.259084, 30.094539], [3.486289, 1.717879, 30.318815], [6.495521, 4.540173, 1.024664], [5.030689, 1.998968, 1.24894], [3.563406, 0.529538, 3.393053], [6.503859, 3.307015, 3.374616], [5.033274, 2.023913, 5.490102], [6.491106, 4.534141, 5.766978], [3.560586, 0.82195, 7.702949], [4.964294, 2.969499, 23.308551], [3.491147, 1.35005, 21.420337], [6.440096, 4.187497, 21.060325], [4.966099, 2.549173, 19.199311], [4.983223, 5.394744, 18.825165], [6.44351, 3.748591, 16.974285], [4.994692, 1.309107, 16.595718], [4.987118, 4.948945, 14.74776], [3.5383, 2.509461, 14.369194], [4.998587, 0.863308, 12.518314], [5.015711, 3.708879, 12.144168], [3.541714, 2.070555, 10.283154], [6.490663, 4.908002, 9.923141], [5.017516, 3.288553, 8.034928], [0.551024, 5.436102, 23.640529], [0.555604, 1.723911, 25.576501], [-0.921664, 4.234139, 25.853377], [6.413051, 2.951038, 27.968863], [0.548204, 5.728514, 27.950425], [-0.919079, 4.259084, 30.094539], [6.421389, 1.717879, 30.318815], [0.625321, 4.540173, 1.024664], [7.965789, 1.998968, 1.24894], [6.498506, 0.529538, 3.393053], [0.633659, 3.307015, 3.374616], [7.968374, 2.023913, 5.490102], [0.620906, 4.534141, 5.766978], [6.495686, 0.82195, 7.702949], [7.899394, 2.969499, 23.308551], [6.426247, 1.35005, 21.420337], [0.569896, 4.187497, 21.060325], [7.901199, 2.549173, 19.199311], [-0.886977, 5.394744, 18.825165], [0.57331, 3.748591, 16.974285], [7.929792, 1.309107, 16.595718], [-0.883082, 4.948945, 14.74776], [6.4734, 2.509461, 14.369194], [7.933687, 0.863308, 12.518314], [-0.854489, 3.708879, 12.144168], [6.476814, 2.070555, 10.283154], [0.620463, 4.908002, 9.923141], [-0.852684, 3.288553, 8.034928]]}, "relaxed_by_dft_angstrom": {"symbols": ["Ti", "Ti", "Ti", "Ti", "Ti", "Ti", "Ti", "Ti", "Ti", "Ti", "Ti", "Ti", "Ti", "Ti", "Ti", "Ti", "Ti", "Ti", "Ti", "Ti", "Ti", "Ti", "Ti", "Ti", "Ti", "Ti", "Ti", "Ti", "Ti", "Ti", "Ti", "Ti", "Ti", "Ti", "Ti", "Ti", "Ti", "Ti", "Ti", "Ti", "Ti", "Ti", "Ti", "Ti", "Ti", "Ti", "Ti", "Ti", "Ti", "Ti", "Ti", "Ti", "Ti", "Ti", "Ti", "Ti", "Ti", "Ti", "Ti", "Ti", "Ti", "Ti", "Ti", "Ti", "Ti", "Ti", "Ti", "Ti", "Ti", "Ti", "Ti", "Ti", "Ti", "Ti", "Ti", "Ti", "Ti", "Ti", "Ti", "Ti", "Ti", "Ti", "Ti", "Ti"], "cell": [[8.8053, 0.0, 0.0], [-1.46755, 5.287906, 0.0], [-0.073378, 0.969449, 31.313173]], "positions": [[3.495286, 5.414456, 23.63594], [3.494652, 1.707471, 25.536297], [2.023453, 4.215751, 25.852533], [0.554068, 2.956346, 27.962268], [3.489871, 5.748814, 27.931642], [2.02027, 4.261156, 30.074581], [0.552258, 1.728696, 30.354635], [3.559352, 4.529356, 0.988843], [2.09134, 1.996896, 1.268897], [0.621739, 0.509238, 3.411836], [3.557542, 3.301706, 3.381211], [2.088157, 2.042301, 5.490946], [3.552058, 4.550581, 5.807181], [0.616324, 0.843596, 7.707539], [2.031868, 2.946477, 23.2965], [0.565775, 1.336462, 21.414758], [3.506016, 4.17412, 21.056302], [2.039961, 2.541914, 19.194436], [2.046486, 5.387071, 18.822816], [3.515363, 3.746804, 16.9704], [2.055124, 1.305577, 16.597514], [2.056486, 4.952475, 14.745965], [0.596247, 2.511248, 14.373079], [2.065124, 0.870981, 12.520663], [2.071649, 3.716138, 12.149042], [0.605594, 2.083932, 10.287177], [3.545835, 4.92159, 9.92872], [2.079742, 3.311575, 8.046978], [6.430386, 5.414456, 23.63594], [6.429752, 1.707471, 25.536297], [4.958553, 4.215751, 25.852533], [3.489168, 2.956346, 27.962268], [6.424971, 5.748814, 27.931642], [4.95537, 4.261156, 30.074581], [3.487358, 1.728696, 30.354635], [6.494452, 4.529356, 0.988843], [5.02644, 1.996896, 1.268897], [3.556839, 0.509238, 3.411836], [6.492642, 3.301706, 3.381211], [5.023257, 2.042301, 5.490946], [6.487158, 4.550581, 5.807181], [3.551424, 0.843596, 7.707539], [4.966968, 2.946477, 23.2965], [3.500875, 1.336462, 21.414758], [6.441116, 4.17412, 21.056302], [4.975061, 2.541914, 19.194436], [4.981586, 5.387071, 18.822816], [6.450463, 3.746804, 16.9704], [4.990224, 1.305577, 16.597514], [4.991586, 4.952475, 14.745965], [3.531347, 2.511248, 14.373079], [5.000224, 0.870981, 12.520663], [5.006749, 3.716138, 12.149042], [3.540694, 2.083932, 10.287177], [6.480935, 4.92159, 9.92872], [5.014842, 3.311575, 8.046978], [0.560186, 5.414456, 23.63594], [0.559552, 1.707471, 25.536297], [-0.911647, 4.215751, 25.852533], [6.424268, 2.956346, 27.962268], [0.554771, 5.748814, 27.931642], [-0.91483, 4.261156, 30.074581], [6.422458, 1.728696, 30.354635], [0.624252, 4.529356, 0.988843], [7.96154, 1.996896, 1.268897], [6.491939, 0.509238, 3.411836], [0.622442, 3.301706, 3.381211], [7.958357, 2.042301, 5.490946], [0.616958, 4.550581, 5.807181], [6.486524, 0.843596, 7.707539], [7.902068, 2.946477, 23.2965], [6.435975, 1.336462, 21.414758], [0.570916, 4.17412, 21.056302], [7.910161, 2.541914, 19.194436], [-0.888614, 5.387071, 18.822816], [0.580263, 3.746804, 16.9704], [7.925324, 1.305577, 16.597514], [-0.878614, 4.952475, 14.745965], [6.466447, 2.511248, 14.373079], [7.935324, 0.870981, 12.520663], [-0.863451, 3.716138, 12.149042], [6.475794, 2.083932, 10.287177], [0.610735, 4.92159, 9.92872], [-0.855358, 3.311575, 8.046978]]}}, {"cell": "(10-11) twin boundary with one Cd", "site": "in place of one Ti, 0.1 Å from site 6, with like sites only 2.94 Å apart, 12 neighbours at 2.82–3.01 Å and the next at 4.08", "energy_from_the_grain_eV": -0.109, "k_mesh": [4, 6, 1], "energy_eV": -216129.90840372496, "stress_GPa": [[1.6607, 0.0292, -0.0894], [0.0292, -0.5606, 0.3321], [-0.0894, 0.3321, -0.6248]], "total_site_moment_bohr_magnetons": 0.0, "start_made_by": "relaxation in the learned potential PET-MAD", "start_angstrom": {"symbols": ["Ti", "Ti", "Ti", "Ti", "Ti", "Ti", "Ti", "Ti", "Ti", "Ti", "Ti", "Ti", "Ti", "Ti", "Ti", "Ti", "Ti", "Ti", "Ti", "Ti", "Ti", "Ti", "Ti", "Ti", "Ti", "Ti", "Ti", "Ti", "Ti", "Ti", "Ti", "Ti", "Ti", "Ti", "Ti", "Ti", "Ti", "Ti", "Ti", "Ti", "Ti", "Ti", "Ti", "Ti", "Ti", "Ti", "Ti", "Ti", "Ti", "Ti", "Ti", "Ti", "Ti", "Ti", "Ti", "Ti", "Ti", "Ti", "Ti", "Ti", "Ti", "Ti", "Ti", "Ti", "Ti", "Ti", "Ti", "Cd", "Ti", "Ti", "Ti", "Ti", "Ti", "Ti", "Ti", "Ti", "Ti", "Ti", "Ti", "Ti", "Ti", "Ti", "Ti", "Ti"], "cell": [[8.8053, 0.0, 0.0], [-1.46755, 5.287906, 0.0], [-0.073378, 0.969449, 31.313173]], "positions": [[3.498182, 5.422087, 23.639282], [3.496802, 1.711773, 25.541288], [2.026021, 4.220771, 25.853314], [0.556942, 2.960908, 27.958534], [3.496202, 5.749755, 27.935017], [2.026777, 4.259177, 30.079152], [0.559182, 1.730786, 30.345614], [3.564602, 4.516607, 1.014677], [2.087768, 1.993161, 1.28584], [0.628021, 0.455722, 3.4031], [3.557468, 3.270308, 3.415512], [2.110615, 2.004527, 5.525117], [3.540946, 4.484355, 5.853366], [0.661138, 0.809468, 7.684174], [2.035685, 2.953017, 23.299373], [0.568503, 1.345774, 21.4189], [3.507891, 4.182839, 21.05895], [2.041933, 2.552048, 19.197112], [2.048091, 5.397529, 18.824475], [3.517716, 3.757591, 16.974985], [2.05527, 1.31773, 16.599077], [2.057306, 4.96303, 14.754247], [0.594314, 2.524555, 14.375245], [2.0647, 0.880453, 12.534834], [2.071767, 3.728039, 12.154556], [0.606932, 2.093046, 10.289336], [3.559574, 4.937768, 9.954267], [2.091218, 3.319221, 8.100201], [6.432357, 5.421668, 23.638599], [6.434182, 1.710808, 25.540569], [4.962263, 4.219526, 25.854191], [3.4895, 2.95905, 27.968251], [6.42938, 5.75092, 27.939119], [4.958516, 4.256628, 30.080839], [3.497684, 1.731822, 30.362067], [6.501537, 4.529849, 0.984507], [5.032729, 1.982462, 1.287042], [3.559849, 0.47394, 3.423078], [6.495812, 3.323778, 3.366937], [5.004922, 1.995304, 5.522529], [6.467103, 4.483708, 5.838985], [3.554216, 0.851424, 7.720586], [4.969463, 2.953065, 23.298972], [3.503338, 1.34526, 21.416749], [6.443263, 4.183204, 21.059766], [4.977478, 2.551893, 19.197594], [4.982966, 5.397397, 18.826443], [6.452623, 3.757555, 16.974766], [4.991787, 1.317307, 16.599619], [4.996694, 4.964229, 14.75137], [3.532328, 2.525104, 14.375939], [5.005662, 0.882618, 12.537162], [5.012859, 3.731171, 12.154282], [3.5448, 2.081999, 10.318597], [6.484905, 4.95365, 9.899056], [5.002943, 3.325892, 8.070295], [0.563704, 5.42118, 23.638235], [0.562566, 1.712375, 25.535808], [-0.908719, 4.221817, 25.856395], [6.421889, 2.95711, 27.965194], [0.562499, 5.752314, 27.938337], [-0.911315, 4.258969, 30.062825], [6.419337, 1.723752, 30.360582], [0.626402, 4.524322, 0.984294], [7.97046, 2.006571, 1.265067], [6.495979, 0.460365, 3.387378], [0.614453, 3.306592, 3.350907], [7.964809, 2.00926, 5.470481], [0.650081, 4.523901, 5.846549], [6.438357, 0.851117, 7.700276], [7.903869, 2.953664, 23.299704], [6.438221, 1.345206, 21.417827], [0.573363, 4.183274, 21.059113], [7.912382, 2.551937, 19.199332], [-0.886728, 5.397425, 18.827551], [0.580415, 3.758056, 16.974129], [7.927141, 1.316678, 16.604441], [-0.881247, 4.964717, 14.748381], [6.4718, 2.522883, 14.378568], [7.934349, 0.883038, 12.513858], [-0.864949, 3.730779, 12.149208], [6.474938, 2.104001, 10.283322], [0.597327, 4.929167, 9.93716], [-0.849624, 3.330105, 8.075585]]}, "relaxed_by_dft_angstrom": {"symbols": ["Ti", "Ti", "Ti", "Ti", "Ti", "Ti", "Ti", "Ti", "Ti", "Ti", "Ti", "Ti", "Ti", "Ti", "Ti", "Ti", "Ti", "Ti", "Ti", "Ti", "Ti", "Ti", "Ti", "Ti", "Ti", "Ti", "Ti", "Ti", "Ti", "Ti", "Ti", "Ti", "Ti", "Ti", "Ti", "Ti", "Ti", "Ti", "Ti", "Ti", "Ti", "Ti", "Ti", "Ti", "Ti", "Ti", "Ti", "Ti", "Ti", "Ti", "Ti", "Ti", "Ti", "Ti", "Ti", "Ti", "Ti", "Ti", "Ti", "Ti", "Ti", "Ti", "Ti", "Ti", "Ti", "Ti", "Ti", "Cd", "Ti", "Ti", "Ti", "Ti", "Ti", "Ti", "Ti", "Ti", "Ti", "Ti", "Ti", "Ti", "Ti", "Ti", "Ti", "Ti"], "cell": [[8.8053, 0.0, 0.0], [-1.46755, 5.287906, 0.0], [-0.073378, 0.969449, 31.313173]], "positions": [[3.502265, 5.416268, 23.639591], [3.500903, 1.710105, 25.537847], [2.030402, 4.217113, 25.85251], [0.565088, 2.958886, 27.954173], [3.495698, 5.750004, 27.93431], [2.026856, 4.26709, 30.07578], [0.556524, 1.737026, 30.340916], [3.561224, 4.530569, 1.003715], [2.091902, 2.019451, 1.277041], [0.630393, 0.473695, 3.368136], [3.562159, 3.290133, 3.419933], [2.104237, 1.997407, 5.528063], [3.545264, 4.473009, 5.859614], [0.659313, 0.770249, 7.684793], [2.039643, 2.947156, 23.298577], [0.571867, 1.337866, 21.420728], [3.511768, 4.176817, 21.059863], [2.045403, 2.546829, 19.200411], [2.050324, 5.39258, 18.828603], [3.518414, 3.755301, 16.978501], [2.056527, 1.315494, 16.604056], [2.058804, 4.962077, 14.757148], [0.591633, 2.525995, 14.384133], [2.05707, 0.88602, 12.536489], [2.067067, 3.735099, 12.156489], [0.608449, 2.09614, 10.290979], [3.546463, 4.929566, 9.956954], [2.076247, 3.311802, 8.102707], [6.43643, 5.415106, 23.639845], [6.436306, 1.711666, 25.537324], [4.965307, 4.218602, 25.853549], [3.496617, 2.959259, 27.960219], [6.429472, 5.753533, 27.93505], [4.963796, 4.268057, 30.074778], [3.500297, 1.741242, 30.35275], [6.506235, 4.540066, 0.974527], [5.022799, 2.007142, 1.272054], [3.557176, 0.483204, 3.40364], [6.492872, 3.348374, 3.376308], [5.015213, 1.979167, 5.527423], [6.429676, 4.476339, 5.838235], [3.548745, 0.841348, 7.731526], [4.973022, 2.947762, 23.298751], [3.507095, 1.338244, 21.41858], [6.447046, 4.176147, 21.060861], [4.980816, 2.546156, 19.200616], [4.986154, 5.392038, 18.828636], [6.455919, 3.753885, 16.977904], [4.99136, 1.315868, 16.604315], [4.993243, 4.963798, 14.758854], [3.53065, 2.52264, 14.382324], [5.001581, 0.888078, 12.536247], [5.00271, 3.736671, 12.161344], [3.542123, 2.083541, 10.323658], [6.479899, 4.954127, 9.923022], [4.992063, 3.328296, 8.08358], [0.568259, 5.414915, 23.638657], [0.567227, 1.709535, 25.533833], [-0.903509, 4.217363, 25.857444], [6.428123, 2.95811, 27.961616], [0.564038, 5.751089, 27.938693], [-0.907194, 4.268103, 30.055909], [6.421312, 1.736635, 30.358937], [0.631881, 4.547126, 0.97735], [7.979221, 2.024321, 1.240529], [6.491414, 0.492705, 3.317334], [0.615325, 3.310853, 3.344879], [7.958752, 1.988666, 5.473286], [0.656127, 4.508102, 5.819668], [6.433234, 0.853707, 7.733659], [7.908358, 2.947643, 23.300354], [6.44282, 1.337778, 21.419111], [0.576703, 4.176175, 21.059989], [7.915241, 2.546718, 19.20129], [-0.884899, 5.392748, 18.830108], [0.582573, 3.755398, 16.979749], [7.927646, 1.313775, 16.607468], [-0.879386, 4.965711, 14.752481], [6.46926, 2.524912, 14.380612], [7.937461, 0.883439, 12.528784], [-0.8629, 3.725541, 12.153811], [6.458697, 2.111781, 10.309734], [0.596616, 4.926999, 9.947024], [-0.854446, 3.2939, 8.097669]]}}, {"cell": "(10-11) twin boundary with one Cd", "site": "in place of one Ti, 0.0 Å from site 1, with like sites only 2.94 Å apart, 13 neighbours at 2.84–3.12 Å and the next at 4.10", "energy_from_the_grain_eV": -0.009, "k_mesh": [4, 6, 1], "energy_eV": -216129.80909987618, "stress_GPa": [[1.7405, 0.0416, -0.1079], [0.0416, -0.7431, 0.2879], [-0.1079, 0.2879, -0.5366]], "total_site_moment_bohr_magnetons": 0.0, "start_made_by": "relaxation in the learned potential PET-MAD", "start_angstrom": {"symbols": ["Ti", "Ti", "Ti", "Ti", "Ti", "Ti", "Ti", "Ti", "Ti", "Ti", "Ti", "Ti", "Ti", "Ti", "Ti", "Ti", "Ti", "Ti", "Ti", "Ti", "Ti", "Ti", "Ti", "Ti", "Ti", "Ti", "Ti", "Ti", "Ti", "Ti", "Ti", "Ti", "Ti", "Ti", "Ti", "Ti", "Ti", "Ti", "Ti", "Ti", "Ti", "Ti", "Ti", "Ti", "Ti", "Ti", "Ti", "Ti", "Ti", "Ti", "Ti", "Ti", "Ti", "Ti", "Ti", "Ti", "Ti", "Ti", "Ti", "Ti", "Cd", "Ti", "Ti", "Ti", "Ti", "Ti", "Ti", "Ti", "Ti", "Ti", "Ti", "Ti", "Ti", "Ti", "Ti", "Ti", "Ti", "Ti", "Ti", "Ti", "Ti", "Ti", "Ti", "Ti"], "cell": [[8.8053, 0.0, 0.0], [-1.46755, 5.287906, 0.0], [-0.073378, 0.969449, 31.313173]], "positions": [[3.501478, 5.41519, 23.647481], [3.471619, 1.737415, 25.484047], [2.027402, 4.214213, 25.90231], [0.528785, 2.966827, 27.959658], [3.558291, 5.722331, 27.934642], [2.03067, 4.244778, 30.021364], [0.56781, 1.803897, 30.392952], [3.5671, 4.529504, 0.990799], [2.101387, 1.987555, 1.260943], [0.627598, 0.505949, 3.423492], [3.552949, 3.300247, 3.390802], [2.090598, 2.038961, 5.497932], [3.553019, 4.54794, 5.813698], [0.619248, 0.841632, 7.715904], [2.041718, 2.942989, 23.31464], [0.568915, 1.338382, 21.424179], [3.505095, 4.175385, 21.059849], [2.043539, 2.54037, 19.202574], [2.050147, 5.387314, 18.830531], [3.517317, 3.746508, 16.976987], [2.056748, 1.305519, 16.603423], [2.057777, 4.95209, 14.752881], [0.598226, 2.510989, 14.379532], [2.067101, 0.870233, 12.527803], [2.073836, 3.715665, 12.155902], [0.607059, 2.083026, 10.294969], [3.547707, 4.921078, 9.935748], [2.081607, 3.309934, 8.05452], [6.432988, 5.424137, 23.642756], [6.437728, 1.691209, 25.552738], [4.95863, 4.204755, 25.841179], [3.528556, 2.980432, 27.964181], [6.369586, 5.704454, 27.937885], [4.955587, 4.247853, 30.093357], [3.476163, 1.757681, 30.416383], [6.499626, 4.533965, 0.9912], [5.039223, 1.993288, 1.295848], [3.56121, 0.506121, 3.415259], [6.495932, 3.305913, 3.394052], [5.023342, 2.039736, 5.495394], [6.490647, 4.54728, 5.818765], [3.553594, 0.841851, 7.715342], [4.982075, 2.946295, 23.283507], [3.50367, 1.3378, 21.428631], [6.448462, 4.179323, 21.057016], [4.976645, 2.541876, 19.203349], [4.982807, 5.387749, 18.824781], [6.452846, 3.745165, 16.976961], [4.99122, 1.306033, 16.604048], [4.993347, 4.951372, 14.752829], [3.532853, 2.510928, 14.379753], [5.001982, 0.870163, 12.527855], [5.008506, 3.715478, 12.155594], [3.542078, 2.083399, 10.293575], [6.48259, 4.920816, 9.934686], [5.0158, 3.30948, 8.053731], [0.557411, 5.393101, 23.639745], [0.579192, 1.778834, 25.501716], [-0.912096, 4.216776, 25.87074], [6.411802, 2.926578, 27.965953], [0.554423, 5.836431, 27.941684], [-0.919407, 4.253472, 30.058334], [6.43015, 1.712327, 30.349751], [0.621075, 4.502803, 0.984944], [7.948648, 2.000334, 1.271178], [6.497154, 0.504672, 3.424836], [0.62291, 3.301733, 3.390501], [7.96267, 2.038784, 5.49904], [0.618942, 4.548206, 5.812602], [6.487412, 0.84276, 7.713876], [7.886843, 2.95392, 23.304634], [6.439616, 1.332434, 21.414332], [0.574173, 4.177083, 21.054568], [7.913952, 2.540907, 19.199991], [-0.886523, 5.387914, 18.829089], [0.582773, 3.747192, 16.977797], [7.927567, 1.305798, 16.60248], [-0.876568, 4.951864, 14.753004], [6.468091, 2.51088, 14.379456], [7.936467, 0.870158, 12.527178], [-0.862128, 3.715337, 12.155661], [6.477541, 2.083146, 10.293504], [0.612586, 4.920472, 9.936178], [-0.852633, 3.309467, 8.054981]]}, "relaxed_by_dft_angstrom": {"symbols": ["Ti", "Ti", "Ti", "Ti", "Ti", "Ti", "Ti", "Ti", "Ti", "Ti", "Ti", "Ti", "Ti", "Ti", "Ti", "Ti", "Ti", "Ti", "Ti", "Ti", "Ti", "Ti", "Ti", "Ti", "Ti", "Ti", "Ti", "Ti", "Ti", "Ti", "Ti", "Ti", "Ti", "Ti", "Ti", "Ti", "Ti", "Ti", "Ti", "Ti", "Ti", "Ti", "Ti", "Ti", "Ti", "Ti", "Ti", "Ti", "Ti", "Ti", "Ti", "Ti", "Ti", "Ti", "Ti", "Ti", "Ti", "Ti", "Ti", "Ti", "Cd", "Ti", "Ti", "Ti", "Ti", "Ti", "Ti", "Ti", "Ti", "Ti", "Ti", "Ti", "Ti", "Ti", "Ti", "Ti", "Ti", "Ti", "Ti", "Ti", "Ti", "Ti", "Ti", "Ti"], "cell": [[8.8053, 0.0, 0.0], [-1.46755, 5.287906, 0.0], [-0.073378, 0.969449, 31.313173]], "positions": [[3.504495, 5.408961, 23.627703], [3.492266, 1.7241, 25.503503], [2.059295, 4.201154, 25.902466], [0.556808, 2.927586, 27.962401], [3.546622, 5.718603, 27.941874], [2.057573, 4.236247, 30.033791], [0.548188, 1.803305, 30.375176], [3.561716, 4.526581, 1.001588], [2.097418, 2.004573, 1.267691], [0.621371, 0.518128, 3.428959], [3.549568, 3.306037, 3.389676], [2.086062, 2.050544, 5.498844], [3.549281, 4.557623, 5.817698], [0.61482, 0.850131, 7.714039], [2.046497, 2.946083, 23.309195], [0.571952, 1.336283, 21.416926], [3.502023, 4.164813, 21.055115], [2.043228, 2.533623, 19.196151], [2.05326, 5.381528, 18.827119], [3.518677, 3.744393, 16.976045], [2.056035, 1.304566, 16.599509], [2.058162, 4.953286, 14.751234], [0.596014, 2.512555, 14.378794], [2.065268, 0.875627, 12.52715], [2.07034, 3.72104, 12.154917], [0.603999, 2.090243, 10.294658], [3.544478, 4.928811, 9.934361], [2.077094, 3.318758, 8.056127], [6.447822, 5.406485, 23.643982], [6.437079, 1.706597, 25.535739], [4.961481, 4.195856, 25.843027], [3.535028, 2.969687, 27.965013], [6.377883, 5.698537, 27.943083], [4.955282, 4.25034, 30.090904], [3.487675, 1.744831, 30.389031], [6.505288, 4.519821, 0.991864], [5.023381, 2.003502, 1.290192], [3.554223, 0.514785, 3.430156], [6.494599, 3.309645, 3.3888], [5.020369, 2.050736, 5.4945], [6.486097, 4.555941, 5.819112], [3.548065, 0.851095, 7.714317], [4.980207, 2.951691, 23.280875], [3.507882, 1.329804, 21.418195], [6.453379, 4.169099, 21.063115], [4.980427, 2.540643, 19.202145], [4.984699, 5.384035, 18.823658], [6.453459, 3.744693, 16.974374], [4.991028, 1.30348, 16.603849], [4.993508, 4.954599, 14.751993], [3.533048, 2.513308, 14.378529], [5.000118, 0.874607, 12.526234], [5.006083, 3.720815, 12.155581], [3.539543, 2.090688, 10.294719], [6.478632, 4.928671, 9.93421], [5.01223, 3.318239, 8.054772], [0.555013, 5.385834, 23.627062], [0.568527, 1.78626, 25.521753], [-0.917214, 4.204206, 25.860788], [6.41811, 2.901056, 27.96276], [0.561676, 5.789132, 27.952616], [-0.919085, 4.250728, 30.080785], [6.425138, 1.735881, 30.371738], [0.617304, 4.511209, 0.999406], [7.94801, 1.998328, 1.275171], [6.488334, 0.511218, 3.425568], [0.620318, 3.311547, 3.38988], [7.955934, 2.048341, 5.495056], [0.613877, 4.556165, 5.816398], [6.48428, 0.851291, 7.713735], [7.888596, 2.946784, 23.300954], [6.439188, 1.320325, 21.416181], [0.577445, 4.176154, 21.051289], [7.915991, 2.538138, 19.201274], [-0.888108, 5.381436, 18.828249], [0.584098, 3.746772, 16.975181], [7.929312, 1.305137, 16.601924], [-0.877387, 4.953029, 14.751088], [6.466112, 2.513326, 14.378043], [7.935212, 0.875356, 12.526016], [-0.864082, 3.721053, 12.154364], [6.474352, 2.090706, 10.294485], [0.609141, 4.928785, 9.935733], [-0.856636, 3.318244, 8.055796]]}}, {"cell": "(10-11) twin boundary with one Cd", "site": "in place of one Ti, 0.0 Å from site 8, with like sites only 2.86 Å apart, 12 neighbours at 2.88–2.95 Å and the next at 4.12", "energy_from_the_grain_eV": 0.012, "k_mesh": [4, 6, 1], "energy_eV": -216129.78767424723, "stress_GPa": [[1.7688, 0.0218, -0.099], [0.0218, -0.6768, 0.1938], [-0.099, 0.1938, -0.6199]], "total_site_moment_bohr_magnetons": 0.0, "start_made_by": "relaxation in the learned potential PET-MAD", "start_angstrom": {"symbols": ["Ti", "Ti", "Ti", "Ti", "Ti", "Ti", "Ti", "Ti", "Ti", "Ti", "Ti", "Ti", "Ti", "Ti", "Ti", "Ti", "Ti", "Ti", "Ti", "Ti", "Ti", "Ti", "Ti", "Ti", "Ti", "Ti", "Ti", "Ti", "Ti", "Ti", "Ti", "Ti", "Ti", "Ti", "Ti", "Ti", "Ti", "Ti", "Ti", "Ti", "Ti", "Ti", "Ti", "Ti", "Ti", "Ti", "Ti", "Ti", "Ti", "Ti", "Ti", "Ti", "Ti", "Ti", "Ti", "Ti", "Ti", "Ti", "Ti", "Ti", "Ti", "Ti", "Ti", "Ti", "Ti", "Ti", "Ti", "Ti", "Ti", "Ti", "Ti", "Cd", "Ti", "Ti", "Ti", "Ti", "Ti", "Ti", "Ti", "Ti", "Ti", "Ti", "Ti", "Ti"], "cell": [[8.8053, 0.0, 0.0], [-1.46755, 5.287906, 0.0], [-0.073378, 0.969449, 31.313173]], "positions": [[3.525497, 5.412089, 23.679504], [3.499125, 1.72052, 25.53922], [2.02301, 4.235142, 25.849596], [0.557329, 2.966166, 27.966295], [3.495425, 5.756388, 27.944525], [2.028343, 4.265006, 30.083548], [0.55881, 1.736309, 30.362639], [3.564424, 4.532598, 1.000994], [2.096069, 1.999914, 1.280245], [0.628954, 0.508883, 3.42081], [3.557456, 3.301849, 3.392097], [2.091075, 2.03814, 5.50042], [3.554148, 4.546409, 5.814984], [0.617949, 0.838283, 7.714609], [2.035651, 2.980353, 23.286734], [0.584594, 1.372859, 21.388389], [3.48097, 4.169132, 21.036817], [2.037152, 2.528763, 19.196945], [2.036157, 5.364404, 18.782203], [3.530416, 3.734522, 16.966847], [2.049766, 1.303011, 16.581901], [2.055014, 4.93992, 14.748911], [0.591068, 2.498232, 14.367533], [2.064502, 0.858844, 12.52556], [2.071781, 3.706923, 12.150962], [0.604427, 2.075554, 10.293922], [3.54775, 4.913511, 9.935687], [2.081522, 3.304862, 8.05557], [6.41379, 5.385816, 23.654052], [6.43785, 1.739155, 25.572388], [4.965808, 4.244846, 25.85755], [3.492479, 2.965732, 27.970795], [6.435833, 5.763293, 27.959159], [4.959576, 4.268814, 30.08439], [3.49563, 1.734397, 30.363432], [6.501334, 4.532019, 0.99809], [5.030189, 2.00018, 1.281004], [3.562763, 0.508537, 3.420065], [6.492662, 3.303205, 3.39168], [5.025597, 2.03823, 5.499117], [6.48943, 4.546226, 5.816247], [3.553826, 0.837262, 7.715855], [4.964704, 2.964419, 23.33825], [3.485564, 1.37319, 21.380143], [6.454174, 4.188118, 21.050507], [4.935355, 2.565053, 19.217821], [4.978072, 5.351825, 18.807127], [6.447648, 3.713889, 16.997937], [4.989522, 1.288085, 16.603542], [4.993572, 4.937935, 14.752273], [3.531309, 2.499654, 14.369761], [5.001915, 0.859115, 12.527604], [5.009722, 3.704798, 12.155524], [3.541168, 2.074946, 10.294159], [6.481407, 4.913178, 9.933509], [5.015095, 3.304931, 8.052881], [0.569369, 5.452229, 23.616325], [0.559087, 1.724842, 25.534335], [-0.898294, 4.239353, 25.851326], [6.429023, 2.972486, 27.983986], [0.563981, 5.759787, 27.949575], [-0.907203, 4.267217, 30.08711], [6.426245, 1.736795, 30.372153], [0.629674, 4.532862, 0.998505], [7.968143, 1.999975, 1.283593], [6.497079, 0.508972, 3.419741], [0.623513, 3.303004, 3.391306], [7.960904, 2.03823, 5.498317], [0.61904, 4.546296, 5.815923], [6.487543, 0.837649, 7.714146], [7.909394, 3.003574, 23.316432], [6.439144, 1.344527, 21.42653], [0.578118, 4.219616, 21.044743], [7.953611, 2.532549, 19.20709], [-0.881121, 5.360796, 18.815415], [0.567488, 3.729949, 16.951576], [7.926454, 1.280907, 16.611516], [-0.883509, 4.938267, 14.747711], [6.467611, 2.498092, 14.387041], [7.930617, 0.860499, 12.52236], [-0.867337, 3.705158, 12.152764], [6.475478, 2.075834, 10.289737], [0.610594, 4.913718, 9.933799], [-0.854531, 3.305233, 8.052579]]}, "relaxed_by_dft_angstrom": {"symbols": ["Ti", "Ti", "Ti", "Ti", "Ti", "Ti", "Ti", "Ti", "Ti", "Ti", "Ti", "Ti", "Ti", "Ti", "Ti", "Ti", "Ti", "Ti", "Ti", "Ti", "Ti", "Ti", "Ti", "Ti", "Ti", "Ti", "Ti", "Ti", "Ti", "Ti", "Ti", "Ti", "Ti", "Ti", "Ti", "Ti", "Ti", "Ti", "Ti", "Ti", "Ti", "Ti", "Ti", "Ti", "Ti", "Ti", "Ti", "Ti", "Ti", "Ti", "Ti", "Ti", "Ti", "Ti", "Ti", "Ti", "Ti", "Ti", "Ti", "Ti", "Ti", "Ti", "Ti", "Ti", "Ti", "Ti", "Ti", "Ti", "Ti", "Ti", "Ti", "Cd", "Ti", "Ti", "Ti", "Ti", "Ti", "Ti", "Ti", "Ti", "Ti", "Ti", "Ti", "Ti"], "cell": [[8.8053, 0.0, 0.0], [-1.46755, 5.287906, 0.0], [-0.073378, 0.969449, 31.313173]], "positions": [[3.514946, 5.417258, 23.675128], [3.498337, 1.720384, 25.568155], [2.026843, 4.217742, 25.853766], [0.560045, 2.967819, 27.963548], [3.487455, 5.754531, 27.957811], [2.024891, 4.264577, 30.09187], [0.556886, 1.733509, 30.362872], [3.563466, 4.534997, 1.001858], [2.093347, 2.001922, 1.279698], [0.623156, 0.513893, 3.42148], [3.560673, 3.306174, 3.391085], [2.089123, 2.0443, 5.497153], [3.551576, 4.550447, 5.81598], [0.615166, 0.842883, 7.712734], [2.038654, 2.978522, 23.2977], [0.58025, 1.377709, 21.394093], [3.470725, 4.177723, 21.050822], [2.035811, 2.531855, 19.183188], [2.044342, 5.364335, 18.782132], [3.522868, 3.730917, 16.965291], [2.052856, 1.296567, 16.579375], [2.057043, 4.931445, 14.749914], [0.591047, 2.495154, 14.368534], [2.063612, 0.86101, 12.520812], [2.069001, 3.707266, 12.150312], [0.603491, 2.077765, 10.292938], [3.545379, 4.917224, 9.932419], [2.078307, 3.309882, 8.053048], [6.42081, 5.364607, 23.643242], [6.440236, 1.736105, 25.58051], [4.960792, 4.2325, 25.879436], [3.497253, 2.96808, 27.974907], [6.433585, 5.751752, 27.961429], [4.961519, 4.265329, 30.087395], [3.492336, 1.732913, 30.36883], [6.501162, 4.535784, 0.999938], [5.028968, 2.002698, 1.279601], [3.55896, 0.514947, 3.421106], [6.495894, 3.306649, 3.389725], [5.024026, 2.044544, 5.496395], [6.486613, 4.550456, 5.814694], [3.551164, 0.842162, 7.712691], [4.948025, 2.944571, 23.348045], [3.491681, 1.369821, 21.385744], [6.480966, 4.193032, 21.04055], [4.936577, 2.593094, 19.226385], [4.982222, 5.370578, 18.782569], [6.450256, 3.712712, 16.987878], [4.985618, 1.282247, 16.602525], [4.98987, 4.938657, 14.752863], [3.535248, 2.496226, 14.370667], [5.002137, 0.858789, 12.521867], [5.006279, 3.704994, 12.154403], [3.538427, 2.077881, 10.29293], [6.478122, 4.918601, 9.931989], [5.013059, 3.310291, 8.051647], [0.570252, 5.444704, 23.627034], [0.554989, 1.72982, 25.538729], [-0.899731, 4.238161, 25.861212], [6.433127, 2.964475, 27.978734], [0.564496, 5.761129, 27.948754], [-0.908125, 4.264083, 30.08596], [6.425663, 1.731913, 30.370303], [0.629144, 4.534631, 0.999808], [7.965533, 2.002284, 1.277689], [6.494476, 0.514782, 3.41901], [0.625626, 3.305894, 3.390157], [7.958838, 2.044942, 5.496863], [0.616985, 4.549715, 5.816697], [6.485879, 0.84238, 7.711673], [7.931019, 2.981164, 23.335791], [6.437967, 1.341875, 21.425026], [0.581325, 4.218417, 21.041118], [7.956252, 2.52518, 19.194552], [-0.870377, 5.35412, 18.800534], [0.580199, 3.730127, 16.952267], [7.936857, 1.270321, 16.593702], [-0.877756, 4.932442, 14.745482], [6.464407, 2.498716, 14.37699], [7.929517, 0.859908, 12.522819], [-0.867087, 3.707494, 12.149634], [6.472686, 2.079376, 10.289445], [0.608958, 4.917678, 9.931762], [-0.857727, 3.310291, 8.052545]]}}, {"cell": "clean Σ7(0001) twist boundary", "k_mesh": [5, 5, 1], "energy_eV": -210364.32520815844, "stress_GPa": [[0.4088, 0.0046, 0.0438], [0.0046, 0.4026, -0.0083], [0.0438, -0.0083, -0.0734]], "total_site_moment_bohr_magnetons": 0.0, "start_made_by": "relaxation in the learned potential PET-MAD", "start_angstrom": {"symbols": ["Ti", "Ti", "Ti", "Ti", "Ti", "Ti", "Ti", "Ti", "Ti", "Ti", "Ti", "Ti", "Ti", "Ti", "Ti", "Ti", "Ti", "Ti", "Ti", "Ti", "Ti", "Ti", "Ti", "Ti", "Ti", "Ti", "Ti", "Ti", "Ti", "Ti", "Ti", "Ti", "Ti", "Ti", "Ti", "Ti", "Ti", "Ti", "Ti", "Ti", "Ti", "Ti", "Ti", "Ti", "Ti", "Ti", "Ti", "Ti", "Ti", "Ti", "Ti", "Ti", "Ti", "Ti", "Ti", "Ti", "Ti", "Ti", "Ti", "Ti", "Ti", "Ti", "Ti", "Ti", "Ti", "Ti", "Ti", "Ti", "Ti", "Ti", "Ti", "Ti", "Ti", "Ti", "Ti", "Ti", "Ti", "Ti", "Ti", "Ti", "Ti", "Ti", "Ti", "Ti"], "cell": [[7.33775, 2.541871, 0.0], [1.46755, 7.625613, 0.0], [-0.807153, 4.109358, 27.962689]], "positions": [[0.026623, 4.550749, 22.176398], [5.825414, 6.242931, 24.492771], [1.443164, 7.153359, 22.154396], [-0.039264, 6.23098, 24.472934], [2.839313, 9.519885, 22.172895], [1.373653, 8.772107, 24.494245], [2.772875, 4.527202, 22.146873], [2.87773, 11.276286, 24.491378], [4.385766, 6.988224, 22.151148], [2.867953, 6.221687, 24.470263], [5.801226, 9.612466, 22.259482], [4.328165, 8.735731, 24.47146], [7.204472, 12.22364, 22.175711], [5.783534, 11.327519, 24.471704], [-0.05712, 4.52746, 26.816563], [8.087363, 9.731562, 1.180415], [1.414667, 7.071048, 26.822029], [0.752149, 2.10999, 1.174958], [2.874695, 9.606024, 26.821847], [2.220345, 4.650887, 1.187647], [4.339095, 12.153985, 26.8162], [3.68633, 7.198532, 1.180938], [4.343913, 7.060491, 26.81604], [3.691148, 2.105037, 1.180778], [5.809898, 9.608135, 26.809331], [5.155548, 4.652999, 1.175131], [7.278094, 12.149033, 26.82202], [6.615577, 7.187975, 1.174949], [2.20483, 8.016091, 3.504207], [8.003621, 9.708273, 5.82058], [2.246709, 2.931503, 3.525274], [0.825771, 2.035382, 5.821267], [3.702078, 5.523291, 3.525518], [2.229017, 4.646557, 5.737496], [5.16229, 8.037336, 3.526715], [3.644477, 7.270799, 5.84583], [5.152513, 2.982736, 3.5056], [5.257368, 9.73182, 5.850105], [6.65659, 5.486916, 3.502733], [5.19093, 4.739137, 5.824083], [8.069507, 8.028043, 3.524044], [6.587079, 7.105664, 5.842582], [1.187914, 5.883676, 19.805427], [6.852117, 8.249996, 17.506863], [4.00826, 4.930708, 19.802612], [2.271343, 4.645324, 17.484077], [0.864103, 8.848567, 19.831449], [6.462654, 11.196822, 17.506618], [3.422934, 7.851151, 19.801925], [1.804136, 7.528878, 17.486944], [6.150036, 6.64869, 19.827175], [4.536603, 6.490963, 17.485551], [3.073543, 10.793614, 19.823926], [-0.062819, 2.831692, 17.508059], [5.809677, 9.610839, 19.71884], [4.107738, 9.386911, 17.505388], [1.18703, 5.976793, 15.156475], [6.843214, 8.282229, 12.840503], [3.912207, 4.888755, 15.156302], [2.230226, 4.648986, 12.827987], [8.110665, 11.428146, 15.162122], [6.428339, 11.178031, 12.840684], [3.492051, 7.798444, 15.161759], [1.814521, 7.558761, 12.834696], [6.215722, 6.700261, 15.162282], [4.538192, 6.460579, 12.835219], [1.601905, 3.080992, 15.156294], [-0.080422, 2.830876, 12.834856], [5.800017, 9.610037, 15.168991], [4.118037, 9.370268, 12.840676], [1.178126, 6.009026, 10.490115], [6.842329, 8.375347, 8.191551], [3.922505, 4.872112, 10.49159], [2.220566, 4.648183, 8.278138], [8.093062, 11.42733, 10.488919], [4.9567, 3.465408, 8.173052], [3.493641, 7.768059, 10.511427], [1.880207, 7.610332, 8.169803], [6.226108, 6.730145, 10.510034], [4.607309, 6.407872, 8.195053], [1.567589, 3.0622, 10.49036], [7.16614, 5.410455, 8.165529], [5.7589, 9.613698, 10.512901], [4.021983, 9.328314, 8.194366]]}, "relaxed_by_dft_angstrom": {"symbols": ["Ti", "Ti", "Ti", "Ti", "Ti", "Ti", "Ti", "Ti", "Ti", "Ti", "Ti", "Ti", "Ti", "Ti", "Ti", "Ti", "Ti", "Ti", "Ti", "Ti", "Ti", "Ti", "Ti", "Ti", "Ti", "Ti", "Ti", "Ti", "Ti", "Ti", "Ti", "Ti", "Ti", "Ti", "Ti", "Ti", "Ti", "Ti", "Ti", "Ti", "Ti", "Ti", "Ti", "Ti", "Ti", "Ti", "Ti", "Ti", "Ti", "Ti", "Ti", "Ti", "Ti", "Ti", "Ti", "Ti", "Ti", "Ti", "Ti", "Ti", "Ti", "Ti", "Ti", "Ti", "Ti", "Ti", "Ti", "Ti", "Ti", "Ti", "Ti", "Ti", "Ti", "Ti", "Ti", "Ti", "Ti", "Ti", "Ti", "Ti", "Ti", "Ti", "Ti", "Ti"], "cell": [[7.33775, 2.541871, 0.0], [1.46755, 7.625613, 0.0], [-0.807153, 4.109358, 27.962689]], "positions": [[0.007538, 4.531087, 22.194856], [5.830472, 6.239214, 24.503041], [1.451933, 7.139139, 22.212168], [-0.025719, 6.205534, 24.46635], [2.840224, 9.545436, 22.193443], [1.378052, 8.770845, 24.504069], [2.784829, 4.533236, 22.210653], [2.882158, 11.272352, 24.502992], [4.376082, 6.989799, 22.211891], [2.869798, 6.218972, 24.490351], [5.806058, 9.609981, 22.290383], [4.308313, 8.737464, 24.465899], [7.233891, 12.211301, 22.194242], [5.804477, 11.345759, 24.466899], [-0.050602, 4.526741, 26.825124], [8.080845, 9.732282, 1.171854], [1.408092, 7.073894, 26.839852], [0.749481, 2.105907, 1.159146], [2.868053, 9.599207, 26.83786], [2.221505, 4.652288, 1.194995], [4.342495, 12.149384, 26.834923], [3.684075, 7.195319, 1.170644], [4.346168, 7.063703, 26.826334], [3.687748, 2.109639, 1.162055], [5.808738, 9.606734, 26.801983], [5.16219, 4.659815, 1.159118], [7.280762, 12.153115, 26.837832], [6.622151, 7.185128, 1.157126], [2.199771, 8.019809, 3.493937], [8.022705, 9.727936, 5.802122], [2.225766, 2.913264, 3.530079], [0.796352, 2.047722, 5.802736], [3.72193, 5.521559, 3.531079], [2.224185, 4.649041, 5.706595], [5.160445, 8.040051, 3.506627], [3.654161, 7.269223, 5.785087], [5.148085, 2.986671, 3.493986], [5.245414, 9.725786, 5.786325], [6.652191, 5.488178, 3.492909], [5.190019, 4.713587, 5.803535], [8.055962, 8.053489, 3.530628], [6.578311, 7.119883, 5.78481], [1.196551, 5.907739, 19.784879], [6.871194, 8.244237, 17.512423], [3.976363, 4.930169, 19.78408], [2.26679, 4.645786, 17.474254], [0.855242, 8.858607, 19.767669], [6.449977, 11.221532, 17.511423], [3.433357, 7.825809, 19.783466], [1.798564, 7.526868, 17.47533], [6.159613, 6.646559, 19.766432], [4.530526, 6.489388, 17.475281], [3.060123, 10.783664, 19.766154], [-0.06554, 2.829856, 17.487971], [5.804268, 9.610326, 19.68794], [4.085717, 9.368309, 17.511972], [1.190667, 5.967999, 15.140462], [6.839576, 8.291023, 12.856516], [3.911244, 4.893536, 15.140491], [2.229669, 4.650717, 12.820639], [8.1058, 11.425136, 15.143399], [6.421177, 11.177827, 12.858508], [3.485732, 7.800195, 15.153199], [1.815423, 7.554941, 12.844989], [6.21482, 6.704081, 15.151989], [4.544511, 6.458828, 12.843779], [1.609066, 3.081195, 15.13847], [-0.075557, 2.833887, 12.853579], [5.800575, 9.608305, 15.176339], [4.118999, 9.365486, 12.856487], [1.159049, 6.014785, 10.484555], [6.833692, 8.351283, 8.212099], [3.944527, 4.890713, 10.485006], [2.225975, 4.648697, 8.309038], [8.095783, 11.429166, 10.509007], [4.970121, 3.475358, 8.230824], [3.499718, 7.769634, 10.521697], [1.87063, 7.612464, 8.230546], [6.23168, 6.732154, 10.521648], [4.596886, 6.433213, 8.213512], [1.580266, 3.03749, 10.485555], [7.175001, 5.400415, 8.229309], [5.763454, 9.613237, 10.522724], [4.05388, 9.328853, 8.212898]]}}, {"cell": "Σ7(0001) twist boundary with one Cd", "site": "in place of one Ti, 0.1 Å from site 3, with like sites only 2.95 Å apart, 12 neighbours at 2.78–3.14 Å and the next at 3.91", "energy_from_the_grain_eV": -0.273, "k_mesh": [5, 5, 1], "energy_eV": -216128.24915076816, "stress_GPa": [[0.3576, 0.05, 0.0672], [0.05, 0.2802, -0.2178], [0.0672, -0.2178, -0.4724]], "total_site_moment_bohr_magnetons": 0.0, "start_made_by": "relaxation in the learned potential PET-MAD", "start_angstrom": {"symbols": ["Ti", "Ti", "Ti", "Ti", "Ti", "Ti", "Ti", "Ti", "Ti", "Ti", "Ti", "Ti", "Ti", "Ti", "Ti", "Ti", "Ti", "Ti", "Ti", "Ti", "Ti", "Ti", "Ti", "Ti", "Ti", "Ti", "Ti", "Ti", "Ti", "Ti", "Ti", "Ti", "Ti", "Ti", "Ti", "Ti", "Ti", "Ti", "Ti", "Ti", "Ti", "Ti", "Ti", "Ti", "Ti", "Ti", "Ti", "Ti", "Ti", "Ti", "Ti", "Ti", "Ti", "Ti", "Ti", "Ti", "Ti", "Ti", "Ti", "Ti", "Ti", "Ti", "Ti", "Ti", "Ti", "Ti", "Ti", "Ti", "Ti", "Ti", "Ti", "Cd", "Ti", "Ti", "Ti", "Ti", "Ti", "Ti", "Ti", "Ti", "Ti", "Ti", "Ti", "Ti"], "cell": [[7.33775, 2.541871, 0.0], [1.46755, 7.625613, 0.0], [-0.807153, 4.109358, 27.962689]], "positions": [[0.003812, 4.524959, 22.199229], [5.821161, 6.228172, 24.502321], [1.447808, 7.132977, 22.221188], [-0.034655, 6.194373, 24.466942], [2.834426, 9.539398, 22.192865], [1.36965, 8.76102, 24.506774], [2.78302, 4.525393, 22.215062], [2.874629, 11.260272, 24.503719], [4.373446, 6.977307, 22.208636], [2.860656, 6.20729, 24.49226], [5.799721, 9.601468, 22.293283], [4.298495, 8.723766, 24.46616], [7.228486, 12.202354, 22.200881], [5.795506, 11.33336, 24.469098], [-0.058839, 4.505898, 26.820824], [8.065265, 9.705473, 1.15726], [1.398483, 7.054773, 26.836786], [0.740348, 2.082391, 1.150331], [2.860085, 9.577766, 26.834751], [2.214893, 4.627881, 1.192742], [4.334038, 12.128973, 26.833636], [3.676683, 7.162551, 1.162174], [4.336418, 7.042337, 26.822321], [3.671742, 2.081159, 1.154797], [5.797942, 9.585247, 26.798985], [5.152482, 4.628906, 1.156956], [7.272091, 12.131498, 26.83679], [6.613405, 7.157857, 1.14584], [2.192522, 7.995373, 3.471285], [8.05747, 9.717717, 5.706896], [2.210851, 2.872492, 3.531545], [0.798941, 2.021051, 5.846971], [3.725924, 5.478983, 3.5305], [2.244213, 4.585233, 5.705896], [5.153265, 8.013221, 3.50869], [3.610923, 7.212689, 5.747641], [5.122464, 2.946667, 3.497168], [5.22286, 9.695938, 5.767424], [6.638205, 5.436464, 3.491447], [5.204643, 4.684416, 5.836778], [8.056884, 8.015951, 3.53178], [6.578536, 7.056163, 5.705821], [1.208049, 5.91482, 19.794887], [6.881685, 8.259882, 17.522836], [3.98462, 4.939737, 19.794376], [2.276477, 4.663662, 17.486827], [0.869282, 8.868937, 19.781781], [6.458988, 11.238161, 17.52445], [3.444535, 7.836845, 19.787598], [1.806698, 7.543739, 17.489369], [6.171906, 6.652824, 19.771845], [4.540906, 6.506702, 17.487559], [3.076337, 10.786482, 19.77138], [-0.056603, 2.846471, 17.500511], [5.817667, 9.619125, 19.696969], [4.097027, 9.383761, 17.522511], [1.200054, 5.993584, 15.161575], [6.853801, 8.321121, 12.828163], [3.927236, 4.920716, 15.155972], [2.250374, 4.688929, 12.846567], [8.120245, 11.455303, 15.161328], [6.427306, 11.208817, 12.881812], [3.494571, 7.821994, 15.168901], [1.818503, 7.585101, 12.8649], [6.227411, 6.734294, 15.166437], [4.562484, 6.490104, 12.858147], [1.625606, 3.105487, 15.156367], [-0.062277, 2.879568, 12.876846], [5.81617, 9.63375, 15.196138], [4.136718, 9.386948, 12.881467], [1.176686, 6.021842, 10.540095], [6.849882, 8.36687, 8.167321], [3.961379, 4.937968, 10.491517], [2.26409, 4.627928, 8.330108], [8.117267, 11.486656, 10.543372], [4.980378, 3.604463, 8.29983], [3.475155, 7.797096, 10.538376], [1.862228, 7.667975, 8.216357], [6.231994, 6.774656, 10.534897], [4.541357, 6.486161, 8.2045], [1.626794, 3.063556, 10.527393], [7.230115, 5.403487, 8.28164], [5.793124, 9.655509, 10.569871], [4.027752, 9.346395, 8.249713]]}, "relaxed_by_dft_angstrom": {"symbols": ["Ti", "Ti", "Ti", "Ti", "Ti", "Ti", "Ti", "Ti", "Ti", "Ti", "Ti", "Ti", "Ti", "Ti", "Ti", "Ti", "Ti", "Ti", "Ti", "Ti", "Ti", "Ti", "Ti", "Ti", "Ti", "Ti", "Ti", "Ti", "Ti", "Ti", "Ti", "Ti", "Ti", "Ti", "Ti", "Ti", "Ti", "Ti", "Ti", "Ti", "Ti", "Ti", "Ti", "Ti", "Ti", "Ti", "Ti", "Ti", "Ti", "Ti", "Ti", "Ti", "Ti", "Ti", "Ti", "Ti", "Ti", "Ti", "Ti", "Ti", "Ti", "Ti", "Ti", "Ti", "Ti", "Ti", "Ti", "Ti", "Ti", "Ti", "Ti", "Cd", "Ti", "Ti", "Ti", "Ti", "Ti", "Ti", "Ti", "Ti", "Ti", "Ti", "Ti", "Ti"], "cell": [[7.33775, 2.541871, 0.0], [1.46755, 7.625613, 0.0], [-0.807153, 4.109358, 27.962689]], "positions": [[0.005475, 4.517988, 22.194966], [5.824557, 6.222259, 24.498696], [1.452188, 7.126106, 22.219665], [-0.02976, 6.186393, 24.468777], [2.838211, 9.535389, 22.194052], [1.373707, 8.752626, 24.504256], [2.784636, 4.520436, 22.219382], [2.875294, 11.254017, 24.503731], [4.372016, 6.974775, 22.211901], [2.866853, 6.202565, 24.488057], [5.803435, 9.59363, 22.294921], [4.30317, 8.720729, 24.470004], [7.227017, 12.196155, 22.199392], [5.799395, 11.324581, 24.469914], [-0.057447, 4.495539, 26.822346], [8.066553, 9.693243, 1.157404], [1.401676, 7.047127, 26.831212], [0.741363, 2.074422, 1.149261], [2.86474, 9.574081, 26.834051], [2.216404, 4.612398, 1.179335], [4.335218, 12.121586, 26.831001], [3.68092, 7.15883, 1.161424], [4.340897, 7.037371, 26.822625], [3.677309, 2.073098, 1.15096], [5.802806, 9.580147, 26.801412], [5.159367, 4.614267, 1.157299], [7.273466, 12.12772, 26.832817], [6.618348, 7.146198, 1.146531], [2.190683, 8.000936, 3.4642], [8.054626, 9.687635, 5.717556], [2.208956, 2.851824, 3.511675], [0.797216, 2.005622, 5.862702], [3.722552, 5.455067, 3.512799], [2.271808, 4.543369, 5.692267], [5.179464, 8.006524, 3.506962], [3.621765, 7.169555, 5.703632], [5.115314, 2.940966, 3.501604], [5.214482, 9.676653, 5.77343], [6.639168, 5.424441, 3.488141], [5.209725, 4.683771, 5.832472], [8.081896, 7.994319, 3.53121], [6.607963, 7.040757, 5.737535], [1.200107, 5.922434, 19.794426], [6.875286, 8.265614, 17.521953], [3.981387, 4.944702, 19.804526], [2.272917, 4.666328, 17.49477], [0.865252, 8.873879, 19.781203], [6.458282, 11.235473, 17.528547], [3.443174, 7.843048, 19.792824], [1.806608, 7.548119, 17.491883], [6.168707, 6.660109, 19.770914], [4.540318, 6.50882, 17.490827], [3.066416, 10.795365, 19.779706], [-0.05906, 2.849326, 17.504741], [5.8107, 9.626888, 19.702327], [4.096661, 9.389336, 17.522879], [1.188896, 5.998669, 15.16382], [6.848699, 8.319112, 12.812638], [3.925247, 4.921424, 15.178954], [2.254017, 4.690719, 12.870123], [8.116266, 11.457774, 15.166379], [6.423064, 11.213292, 12.893064], [3.488734, 7.821995, 15.175676], [1.813453, 7.587104, 12.863834], [6.224932, 6.738962, 15.160737], [4.549282, 6.496335, 12.863616], [1.617703, 3.104961, 15.165058], [-0.075076, 2.885364, 12.870401], [5.81032, 9.631916, 15.191806], [4.127629, 9.389191, 12.882734], [1.198598, 6.015271, 10.5518], [6.860941, 8.419126, 8.138397], [3.954873, 4.952476, 10.525033], [2.280935, 4.639363, 8.309581], [8.121693, 11.486997, 10.547961], [4.993275, 3.640267, 8.271663], [3.469375, 7.809082, 10.552846], [1.848488, 7.702982, 8.198153], [6.185458, 6.792845, 10.526325], [4.529397, 6.501615, 8.175006], [1.622952, 3.104861, 10.561766], [7.236104, 5.453355, 8.267436], [5.786817, 9.690197, 10.575016], [4.000616, 9.384793, 8.262035]]}}, {"cell": "Σ7(0001) twist boundary with one Cd", "site": "in place of one Ti, 0.0 Å from site 7, with like sites only 2.86 Å apart, 12 neighbours at 2.92–2.97 Å and the next at 4.11", "energy_from_the_grain_eV": -0.057, "k_mesh": [5, 5, 1], "energy_eV": -216128.03300004106, "stress_GPa": [[0.304, -0.0064, 0.0629], [-0.0064, 0.3114, 0.0119], [0.0629, 0.0119, -0.4683]], "total_site_moment_bohr_magnetons": 0.0, "start_made_by": "relaxation in the learned potential PET-MAD", "start_angstrom": {"symbols": ["Ti", "Ti", "Ti", "Ti", "Ti", "Ti", "Ti", "Ti", "Ti", "Ti", "Ti", "Ti", "Ti", "Ti", "Ti", "Ti", "Ti", "Ti", "Ti", "Cd", "Ti", "Ti", "Ti", "Ti", "Ti", "Ti", "Ti", "Ti", "Ti", "Ti", "Ti", "Ti", "Ti", "Ti", "Ti", "Ti", "Ti", "Ti", "Ti", "Ti", "Ti", "Ti", "Ti", "Ti", "Ti", "Ti", "Ti", "Ti", "Ti", "Ti", "Ti", "Ti", "Ti", "Ti", "Ti", "Ti", "Ti", "Ti", "Ti", "Ti", "Ti", "Ti", "Ti", "Ti", "Ti", "Ti", "Ti", "Ti", "Ti", "Ti", "Ti", "Ti", "Ti", "Ti", "Ti", "Ti", "Ti", "Ti", "Ti", "Ti", "Ti", "Ti", "Ti", "Ti"], "cell": [[7.33775, 2.541871, 0.0], [1.46755, 7.625613, 0.0], [-0.807153, 4.109358, 27.962689]], "positions": [[0.007857, 4.536454, 22.190864], [5.83537, 6.234553, 24.491779], [1.451946, 7.140255, 22.211104], [-0.032489, 6.218806, 24.45563], [2.83219, 9.544955, 22.180176], [1.379482, 8.774075, 24.540943], [2.785144, 4.532633, 22.206955], [2.886682, 11.272847, 24.498162], [4.37899, 6.979573, 22.201532], [2.860918, 6.212882, 24.490704], [5.797997, 9.610414, 22.282241], [4.293099, 8.733301, 24.453538], [7.233486, 12.207368, 22.186485], [5.7996, 11.352894, 24.466093], [-0.046723, 4.558966, 26.804698], [8.105902, 9.773945, 1.174031], [1.415868, 7.071601, 26.808154], [0.699606, 2.115689, 1.161576], [2.863325, 9.613034, 26.805619], [2.217152, 4.657355, 1.210313], [4.33987, 12.149979, 26.848774], [3.651312, 7.261967, 1.173394], [4.366189, 7.0472, 26.807152], [3.750205, 2.107414, 1.165811], [5.777796, 9.598398, 26.784368], [5.172375, 4.621198, 1.16148], [7.265756, 12.149342, 26.807233], [6.579194, 7.133378, 1.162271], [2.201215, 8.057101, 3.520028], [8.027374, 9.732412, 5.828426], [2.225414, 2.91262, 3.565416], [0.794544, 2.06438, 5.823919], [3.718216, 5.534041, 3.565894], [2.216974, 4.655897, 5.697303], [5.152937, 8.044311, 3.505424], [3.657912, 7.268144, 5.796624], [5.167465, 2.97108, 3.519869], [5.232596, 9.728688, 5.791559], [6.614364, 5.483193, 3.520682], [5.175463, 4.714392, 5.825774], [8.036947, 8.06035, 3.570227], [6.570387, 7.133447, 5.799633], [1.211289, 5.9078, 19.786958], [6.880612, 8.241596, 17.516647], [3.989559, 4.928975, 19.786979], [2.27565, 4.644958, 17.477529], [0.870506, 8.858122, 19.776079], [6.457957, 11.220323, 17.514179], [3.443715, 7.827778, 19.780059], [1.806628, 7.526277, 17.478721], [6.173565, 6.641483, 19.766692], [4.538543, 6.488916, 17.479066], [3.07804, 10.77887, 19.761565], [-0.057736, 2.827308, 17.491324], [5.818769, 9.606167, 19.686772], [4.095429, 9.366821, 17.513235], [1.199212, 5.96789, 15.146951], [6.846275, 8.289755, 12.867812], [3.919836, 4.894091, 15.147275], [2.23707, 4.648503, 12.830953], [8.115098, 11.425815, 15.150347], [6.4283, 11.177128, 12.868303], [3.494483, 7.800148, 15.158452], [1.821587, 7.553192, 12.856611], [6.223126, 6.704176, 15.15813], [4.550769, 6.457015, 12.854069], [1.617871, 3.081873, 15.144188], [-0.067444, 2.831825, 12.863692], [5.810163, 9.60884, 15.181822], [4.125865, 9.364767, 12.866611], [1.168634, 6.010901, 10.498488], [6.842687, 8.346213, 8.237462], [3.949709, 4.889207, 10.495413], [2.233738, 4.645436, 8.317568], [8.1016, 11.427058, 10.521981], [4.979414, 3.46825, 8.244492], [3.506977, 7.770609, 10.535735], [1.877862, 7.606706, 8.255401], [6.23817, 6.730617, 10.535643], [4.601849, 6.434195, 8.230245], [1.587036, 3.038209, 10.495927], [7.177772, 5.397911, 8.248974], [5.770283, 9.612507, 10.534622], [4.062498, 9.325836, 8.230122]]}, "relaxed_by_dft_angstrom": {"symbols": ["Ti", "Ti", "Ti", "Ti", "Ti", "Ti", "Ti", "Ti", "Ti", "Ti", "Ti", "Ti", "Ti", "Ti", "Ti", "Ti", "Ti", "Ti", "Ti", "Cd", "Ti", "Ti", "Ti", "Ti", "Ti", "Ti", "Ti", "Ti", "Ti", "Ti", "Ti", "Ti", "Ti", "Ti", "Ti", "Ti", "Ti", "Ti", "Ti", "Ti", "Ti", "Ti", "Ti", "Ti", "Ti", "Ti", "Ti", "Ti", "Ti", "Ti", "Ti", "Ti", "Ti", "Ti", "Ti", "Ti", "Ti", "Ti", "Ti", "Ti", "Ti", "Ti", "Ti", "Ti", "Ti", "Ti", "Ti", "Ti", "Ti", "Ti", "Ti", "Ti", "Ti", "Ti", "Ti", "Ti", "Ti", "Ti", "Ti", "Ti", "Ti", "Ti", "Ti", "Ti"], "cell": [[7.33775, 2.541871, 0.0], [1.46755, 7.625613, 0.0], [-0.807153, 4.109358, 27.962689]], "positions": [[0.006758, 4.535984, 22.179166], [5.837166, 6.23462, 24.482679], [1.445757, 7.143378, 22.215441], [-0.026345, 6.214653, 24.449092], [2.827328, 9.54375, 22.187708], [1.375342, 8.767899, 24.563702], [2.778327, 4.533094, 22.187943], [2.890829, 11.26649, 24.486095], [4.371156, 6.977972, 22.199284], [2.85786, 6.214534, 24.472251], [5.793228, 9.606175, 22.276397], [4.298931, 8.734118, 24.4477], [7.235553, 12.201024, 22.192139], [5.804247, 11.358673, 24.451811], [-0.047513, 4.546201, 26.781822], [8.105126, 9.764091, 1.173344], [1.413909, 7.056433, 26.820625], [0.708933, 2.115549, 1.159543], [2.880249, 9.614363, 26.815165], [2.215296, 4.65376, 1.224424], [4.338696, 12.14735, 26.812221], [3.654322, 7.252654, 1.168578], [4.361462, 7.052337, 26.782812], [3.745794, 2.105847, 1.157756], [5.78952, 9.600688, 26.757211], [5.167672, 4.621955, 1.157706], [7.25849, 12.158, 26.816944], [6.581254, 7.138886, 1.154001], [2.198718, 8.051326, 3.539164], [8.026058, 9.737045, 5.839281], [2.224109, 2.897018, 3.568783], [0.788113, 2.061491, 5.834625], [3.73311, 5.541856, 3.566408], [2.218937, 4.657028, 5.700036], [5.154496, 8.044533, 3.518869], [3.661631, 7.2822, 5.806367], [5.166506, 2.974841, 3.536701], [5.239734, 9.720962, 5.80098], [6.622142, 5.483042, 3.532788], [5.181396, 4.714504, 5.833493], [8.030141, 8.069213, 3.568493], [6.561303, 7.132194, 5.803289], [1.208587, 5.911657, 19.789369], [6.882195, 8.243168, 17.512464], [3.986318, 4.929759, 19.778762], [2.275916, 4.645965, 17.476393], [0.865494, 8.862401, 19.77715], [6.461388, 11.221197, 17.512327], [3.444757, 7.83167, 19.781037], [1.806334, 7.527664, 17.48284], [6.169703, 6.646717, 19.7603], [4.538816, 6.491874, 17.476664], [3.070111, 10.783933, 19.764472], [-0.057833, 2.826967, 17.494959], [5.815776, 9.611486, 19.684597], [4.096543, 9.369528, 17.512175], [1.199624, 5.968557, 15.149467], [6.847276, 8.289435, 12.867003], [3.920038, 4.892304, 15.147398], [2.237104, 4.649209, 12.8344], [8.114347, 11.423563, 15.15259], [6.428337, 11.177226, 12.86949], [3.492664, 7.799589, 15.159856], [1.823647, 7.553371, 12.857271], [6.222496, 6.70338, 15.158287], [4.551219, 6.458086, 12.853937], [1.61687, 3.081417, 15.146583], [-0.067558, 2.833312, 12.865794], [5.809578, 9.607668, 15.182911], [4.127048, 9.365613, 12.866619], [1.169722, 6.007821, 10.501033], [6.842442, 8.345614, 8.235286], [3.946626, 4.889061, 10.499962], [2.233574, 4.64619, 8.316788], [8.101327, 11.427614, 10.524424], [4.980116, 3.474863, 8.251488], [3.506884, 7.770911, 10.536521], [1.87314, 7.609556, 8.258449], [6.237894, 6.729387, 10.535778], [4.599696, 6.433577, 8.233472], [1.590371, 3.039853, 10.500144], [7.181654, 5.394768, 8.255984], [5.77288, 9.612292, 10.535944], [4.064013, 9.328646, 8.231725]]}}, {"cell": "Σ7(0001) twist boundary with one Cd", "site": "in place of one Ti, 0.0 Å from site 5, 12 neighbours at 2.89–2.97 Å and the next at 4.08", "energy_from_the_grain_eV": 0.072, "k_mesh": [5, 5, 1], "energy_eV": -216127.90637693994, "stress_GPa": [[0.3247, 0.0097, 0.0284], [0.0097, 0.3165, -0.0034], [0.0284, -0.0034, -0.3455]], "total_site_moment_bohr_magnetons": 0.0, "start_made_by": "relaxation in the learned potential PET-MAD", "start_angstrom": {"symbols": ["Ti", "Ti", "Ti", "Ti", "Ti", "Ti", "Ti", "Ti", "Ti", "Cd", "Ti", "Ti", "Ti", "Ti", "Ti", "Ti", "Ti", "Ti", "Ti", "Ti", "Ti", "Ti", "Ti", "Ti", "Ti", "Ti", "Ti", "Ti", "Ti", "Ti", "Ti", "Ti", "Ti", "Ti", "Ti", "Ti", "Ti", "Ti", "Ti", "Ti", "Ti", "Ti", "Ti", "Ti", "Ti", "Ti", "Ti", "Ti", "Ti", "Ti", "Ti", "Ti", "Ti", "Ti", "Ti", "Ti", "Ti", "Ti", "Ti", "Ti", "Ti", "Ti", "Ti", "Ti", "Ti", "Ti", "Ti", "Ti", "Ti", "Ti", "Ti", "Ti", "Ti", "Ti", "Ti", "Ti", "Ti", "Ti", "Ti", "Ti", "Ti", "Ti", "Ti", "Ti"], "cell": [[7.33775, 2.541871, 0.0], [1.46755, 7.625613, 0.0], [-0.807153, 4.109358, 27.962689]], "positions": [[-0.021191, 4.519177, 22.179681], [5.843165, 6.195499, 24.515347], [1.44632, 7.171403, 22.177395], [-0.070565, 6.157401, 24.472715], [2.844547, 9.576563, 22.171477], [1.412893, 8.808969, 24.516147], [2.764044, 4.50946, 22.177546], [2.836148, 11.287086, 24.514781], [4.412222, 6.982592, 22.177477], [2.873564, 6.221629, 24.494088], [5.808917, 9.612523, 22.285472], [4.289303, 8.807052, 24.472029], [7.260935, 12.19319, 22.178526], [5.870821, 11.330981, 24.476133], [-0.083623, 4.52048, 26.852638], [8.067174, 9.733131, 1.192778], [1.393999, 7.068186, 26.873407], [0.743583, 2.118998, 1.173276], [2.874613, 9.635497, 26.862806], [2.229579, 4.655869, 1.215636], [4.357091, 12.150173, 26.869245], [3.680731, 7.214373, 1.192061], [4.338525, 7.084686, 26.858884], [3.685409, 2.117927, 1.13549], [5.806145, 9.610476, 26.793379], [5.166974, 4.666772, 1.174163], [7.301444, 12.13668, 26.864739], [6.61652, 7.185755, 1.171998], [2.194006, 8.024271, 3.510031], [8.021539, 9.733311, 5.816598], [2.225163, 2.915741, 3.545406], [0.79673, 2.053642, 5.81245], [3.722757, 5.530203, 3.546773], [2.222427, 4.653511, 5.71784], [5.160982, 8.048206, 3.522641], [3.653572, 7.272408, 5.799067], [5.143547, 2.993133, 3.510586], [5.241045, 9.731829, 5.790572], [6.650486, 5.494245, 3.506204], [5.189257, 4.716218, 5.815399], [8.054621, 8.056321, 3.546606], [6.572936, 7.123794, 5.799991], [1.215991, 5.892241, 19.803601], [6.882236, 8.24454, 17.514241], [3.986989, 4.94834, 19.802486], [2.273159, 4.643508, 17.467611], [0.848526, 8.842771, 19.757798], [6.445932, 11.223797, 17.511483], [3.418196, 7.821177, 19.801474], [1.800076, 7.523241, 17.46971], [6.160456, 6.658965, 19.75732], [4.532669, 6.49038, 17.469949], [3.090348, 10.776764, 19.750099], [-0.062377, 2.827122, 17.478874], [5.811414, 9.605746, 19.685539], [4.089496, 9.357395, 17.511618], [1.195814, 5.965741, 15.142287], [6.843743, 8.289069, 12.861563], [3.916933, 4.894292, 15.142387], [2.234569, 4.646998, 12.823963], [8.109729, 11.424663, 15.14468], [6.425515, 11.174858, 12.862362], [3.48945, 7.799034, 15.154653], [1.819656, 7.552166, 12.849613], [6.220289, 6.704732, 15.15334], [4.548977, 6.455906, 12.847269], [1.615216, 3.079123, 15.139207], [-0.070205, 2.830768, 12.856666], [5.805965, 9.607611, 15.177608], [4.123858, 9.36291, 12.860542], [1.165851, 6.010785, 10.493114], [6.84299, 8.346365, 8.226278], [3.950428, 4.888473, 10.490508], [2.233687, 4.643835, 8.316599], [8.100533, 11.425649, 10.515266], [4.978897, 3.468564, 8.236423], [3.506066, 7.768153, 10.528806], [1.877055, 7.60479, 8.24583], [6.237935, 6.729633, 10.528587], [4.603646, 6.430304, 8.219927], [1.585952, 3.034469, 10.490677], [7.179421, 5.396209, 8.238973], [5.768462, 9.611072, 10.527419], [4.060987, 9.323092, 8.219113]]}, "relaxed_by_dft_angstrom": {"symbols": ["Ti", "Ti", "Ti", "Ti", "Ti", "Ti", "Ti", "Ti", "Ti", "Cd", "Ti", "Ti", "Ti", "Ti", "Ti", "Ti", "Ti", "Ti", "Ti", "Ti", "Ti", "Ti", "Ti", "Ti", "Ti", "Ti", "Ti", "Ti", "Ti", "Ti", "Ti", "Ti", "Ti", "Ti", "Ti", "Ti", "Ti", "Ti", "Ti", "Ti", "Ti", "Ti", "Ti", "Ti", "Ti", "Ti", "Ti", "Ti", "Ti", "Ti", "Ti", "Ti", "Ti", "Ti", "Ti", "Ti", "Ti", "Ti", "Ti", "Ti", "Ti", "Ti", "Ti", "Ti", "Ti", "Ti", "Ti", "Ti", "Ti", "Ti", "Ti", "Ti", "Ti", "Ti", "Ti", "Ti", "Ti", "Ti", "Ti", "Ti", "Ti", "Ti", "Ti", "Ti"], "cell": [[7.33775, 2.541871, 0.0], [1.46755, 7.625613, 0.0], [-0.807153, 4.109358, 27.962689]], "positions": [[0.002675, 4.526931, 22.149973], [5.844214, 6.204962, 24.511148], [1.417401, 7.168775, 22.195697], [-0.073748, 6.16407, 24.45635], [2.837382, 9.552975, 22.151323], [1.405394, 8.802328, 24.514207], [2.774468, 4.491496, 22.191764], [2.842495, 11.282427, 24.508842], [4.416953, 7.00214, 22.191227], [2.871685, 6.220645, 24.506018], [5.804323, 9.610842, 22.257592], [4.296388, 8.802488, 24.458142], [7.240849, 12.210842, 22.152378], [5.867219, 11.325479, 24.458054], [-0.070748, 4.524669, 26.862061], [8.074204, 9.733037, 1.19465], [1.389526, 7.073078, 26.872238], [0.739832, 2.112218, 1.178589], [2.875033, 9.62525, 26.874743], [2.226094, 4.655455, 1.216393], [4.362395, 12.138023, 26.866715], [3.68088, 7.204838, 1.191138], [4.352674, 7.093366, 26.85621], [3.688721, 2.114704, 1.132837], [5.811464, 9.612752, 26.819524], [5.168601, 4.66919, 1.179246], [7.296115, 12.142688, 26.875048], [6.624308, 7.178503, 1.177087], [2.19606, 8.0254, 3.514411], [8.021491, 9.734605, 5.820969], [2.226281, 2.917327, 3.545196], [0.794588, 2.054675, 5.820431], [3.720085, 5.528972, 3.547865], [2.219172, 4.655171, 5.721653], [5.160744, 8.047142, 3.527428], [3.652909, 7.276942, 5.798123], [5.143553, 2.991613, 3.510223], [5.244328, 9.729731, 5.793119], [6.652626, 5.494093, 3.520072], [5.181786, 4.71796, 5.818928], [8.054707, 8.058688, 3.549989], [6.57118, 7.126544, 5.798481], [1.209459, 5.908598, 19.793694], [6.882667, 8.245266, 17.506606], [3.974763, 4.934578, 19.792465], [2.277187, 4.646276, 17.47076], [0.867735, 8.848245, 19.766234], [6.449593, 11.224236, 17.505899], [3.433704, 7.817833, 19.789626], [1.802325, 7.520134, 17.47267], [6.148998, 6.641856, 19.763293], [4.53086, 6.491103, 17.471987], [3.062538, 10.796462, 19.764572], [-0.061818, 2.827936, 17.486399], [5.806897, 9.610358, 19.680609], [4.089404, 9.360414, 17.506081], [1.196962, 5.963372, 15.141193], [6.8448, 8.28712, 12.859512], [3.918994, 4.890969, 15.141097], [2.236753, 4.646465, 12.82532], [8.110564, 11.418025, 15.147423], [6.428261, 11.174344, 12.861614], [3.488737, 7.797653, 15.153293], [1.822234, 7.552134, 12.84922], [6.217751, 6.703298, 15.155636], [4.551302, 6.45687, 12.847441], [1.61758, 3.078949, 15.142437], [-0.069578, 2.832066, 12.860295], [5.806575, 9.60518, 15.17823], [4.125209, 9.363852, 12.859146], [1.167054, 6.01098, 10.492903], [6.841777, 8.347591, 8.221711], [3.95005, 4.886979, 10.493195], [2.232136, 4.645016, 8.317184], [8.10125, 11.426212, 10.512309], [4.980357, 3.472745, 8.238077], [3.506816, 7.766687, 10.52762], [1.874733, 7.612481, 8.241018], [6.237463, 6.728713, 10.527861], [4.598993, 6.430751, 8.220893], [1.586177, 3.035289, 10.493831], [7.179085, 5.395992, 8.243932], [5.77003, 9.61164, 10.527702], [4.0602, 9.326908, 8.21787]]}}], "run_times": ["r²SCAN lattice constants in the DFT code (2 atoms): 86 s on 16 vCPUs (Intel Xeon).", "r²SCAN equation of state in the DFT code (2 atoms): 23 s on 16 vCPUs (Intel Xeon).", "vibrations with the learned potential PET-MAD (96 atoms): 45 s on 16 vCPUs (AMD EPYC).", "search for sites, and vibrations, with the learned potential PET-MAD, 4 runs (84 to 112 atoms): 104 to 485 s each on 16 vCPUs (AMD EPYC).", "r²SCAN relaxation, 14 runs (84 to 112 atoms): 31 to 1,077 s each on 16 vCPUs (AMD EPYC, Intel Xeon).", "search for the boundary's structure with the learned potential PET-MAD, 3 runs (84 to 112 atoms): 113 to 236 s each on 16 vCPUs (AMD EPYC, Intel Xeon)."]}